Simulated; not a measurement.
{"series": "Added H atoms in amorphous In–Ga–Zn oxides in which Zn is 1/5 of the cations", "what_changes": "how much of the rest is Ga, in place of In, and the rate of cooling where the members' names differ in it", "about": "These values are gathered from the members' own records, and the series may have further members that aren't given here. A pair of members is compared in the methods that have both. The methods disagree on it if two put it in opposite orders, each by more than any stated margin, and it's otherwise too close to tell if one is within that margin. Signs are counted likewise. A percentage is null where the mean size is within the margin. Agreement between methods doesn't show that they're right.", "quantities": [{"quantity": "the share of sites that aren't at charge +1 with the Fermi level at the conduction edge, before any hop, in %", "methods_and_checks": ["Plane-wave PAW DFT, in periodic amorphous cells of about 72 metal atoms that a learned potential quenched and r²SCAN relaxed. r²SCAN found the structures, and the hybrids are single points there. DD-PBE0 has 1/ε∞ of exact exchange, and HISS is a double range-separated hybrid. \"HSE06, relaxed\" is no single point, but has each structure converged again in HSE06. At each charge DFT relaxed starting structures about the site, and for a full shell that stayed there a learned potential proposed more. The lowest form at the site was taken, which needn't be the lowest in the cell. Where hops were searched, it then settled, step by step, into any lower minimum that it reaches with its electrons kept, either over less than 0.2 eV or, if that minimum is no hop away, by a way no higher than its lowest hop. Values are for the settled form unless they say otherwise. H was searched throughout one sphere, of radius 3.5 Å about an O, so its forms lie at different places. At +1 it's a hydroxyl. At −1 it was searched as H⁻ on metal, and separately as a hydroxyl beside two electrons that metals trap within 4.2 Å of the H, and a level takes the lower of those in each method unless it says otherwise. That second search mostly began by drawing two metals together as the O between them made way. It had no learned potential, hops or settling, so how fast its form arises is unknown, and charge 0 wasn't started from it. A formation energy has the Fermi level at the conduction edge, counts O from ½O₂ and H from ½H₂ at rest, and has Kumagai and Oba's correction for a charge's images. A level (q/q′) is the Fermi level at which those charges tie. Levels are counted from the same method's conduction edge in the perfect cell, with its atoms at rest, so a negative one is in the gap and a positive one in the band. A site that traps nothing in r²SCAN counts as a donor in the hybrids too, in which no search was made. From each method's conduction edge, 29 levels lay on average 0.57 eV higher in r²SCAN than in the RPA with G₀W₀'s edge, and 0.40 higher in HSE06 (19 and 14% of G₀W₀'s gap). DD-PBE0's and HISS's differed from the RPA's by 2 and 5% of it (root mean squares), though their gaps are 17% wider. In a larger sample r²SCAN's offset from the RPA was about 60% greater in Ga₂O₃ than in In-rich films, and HSE06's 35% (from seven and eight levels), so both probably understate a fall in levels with Ga. Shallow forms may ionise in a larger cell, and are commonest in films with little Ga. We found no measured thermodynamic level or formation energy of this defect in an amorphous film, so those and their trends with composition are unchecked. r²SCAN and HSE06 make H a shallow donor in crystalline ZnO, In₂O₃ and β-Ga₂O₃, as H or muonium is observed to be, while DD-PBE0 and HISS put its (+1/−1) level 0.3 eV under β-Ga₂O₃'s conduction edge. In dense amorphous InGaZnO₄ each method makes the lowest H⁺ stabler than the lowest H⁻ up to the conduction edge, in all eight cells, and in HSE06 no neutral atom was stable at any of 58 sites, as measured carriers and muons imply. A hydroxyl beside two trapped electrons, which was searched after that check, is stabler than the cell's lowest H⁺ at the edge in one of them in DD-PBE0 and HISS, and in none in r²SCAN or HSE06. With no bar set, H⁻'s filled level there (at the 50 or so sites where it stood out from the valence band) was on average 27% shallower in HSE06 than a measured state that grows with H but may be OH's, and 3 to 6% deeper in HISS and DD-PBE0. Five of hydrogen's harmonic wavenumbers in crystalline ZnO and In₂O₃ were 5.3% from measured ones in r²SCAN (root mean square, with the stretches' anharmonicity taken out), which just misses our bar of 5%. HSE06's gap of amorphous InGaZnO₄ is 21% under measured ones, and DD-PBE0's and HISS's are 8 to 9% over."], "members": [{"member": "In:Ga:Zn = 3:1:1, cooled at 10 K/ps", "note": "Of 32 sites.", "r²SCAN": 0.0, "HSE06": 0.0, "DD-PBE0": 0.0, "HISS": 0.0}, {"member": "In:Ga:Zn = 2:2:1, cooled at 10 K/ps", "note": "Of 32 sites.", "r²SCAN": 0.0, "HSE06": 0.0, "DD-PBE0": 16.0, "HISS": 12.0}], "agreement": {"margin": 12.0, "all methods": {"on_each_member's_sign": {"agree": 0, "disagree": 0, "too_close_to_tell": 2}, "on_each_pair's_order": {"agree": 0, "disagree": 0, "too_close_to_tell": 1}}, "HSE06 against r²SCAN": {"on_each_member's_sign": {"agree": 0, "disagree": 0, "too_close_to_tell": 2}, "on_each_pair's_order": {"agree": 0, "disagree": 0, "too_close_to_tell": 1}, "mean_difference": 0.0, "mean_absolute_difference_as_percent_of_the_mean_size": null, "mean_absolute_difference_in_changes_between_members_as_percent_of_their_mean_size": null}, "DD-PBE0 against r²SCAN": {"on_each_member's_sign": {"agree": 0, "disagree": 0, "too_close_to_tell": 2}, "on_each_pair's_order": {"agree": 0, "disagree": 0, "too_close_to_tell": 1}, "mean_difference": 8.0, "mean_absolute_difference_as_percent_of_the_mean_size": null, "mean_absolute_difference_in_changes_between_members_as_percent_of_their_mean_size": null}, "HISS against r²SCAN": {"on_each_member's_sign": {"agree": 0, "disagree": 0, "too_close_to_tell": 2}, "on_each_pair's_order": {"agree": 0, "disagree": 0, "too_close_to_tell": 1}, "mean_difference": 6.0, "mean_absolute_difference_as_percent_of_the_mean_size": null, "mean_absolute_difference_in_changes_between_members_as_percent_of_their_mean_size": null}}}, {"quantity": "the mean over sites of the level (+1/−1) from the conduction edge, in eV", "methods_and_checks": ["Plane-wave PAW DFT, in periodic amorphous cells of about 72 metal atoms that a learned potential quenched and r²SCAN relaxed. r²SCAN found the structures, and the hybrids are single points there. DD-PBE0 has 1/ε∞ of exact exchange, and HISS is a double range-separated hybrid. \"HSE06, relaxed\" is no single point, but has each structure converged again in HSE06. At each charge DFT relaxed starting structures about the site, and for a full shell that stayed there a learned potential proposed more. The lowest form at the site was taken, which needn't be the lowest in the cell. Where hops were searched, it then settled, step by step, into any lower minimum that it reaches with its electrons kept, either over less than 0.2 eV or, if that minimum is no hop away, by a way no higher than its lowest hop. Values are for the settled form unless they say otherwise. H was searched throughout one sphere, of radius 3.5 Å about an O, so its forms lie at different places. At +1 it's a hydroxyl. At −1 it was searched as H⁻ on metal, and separately as a hydroxyl beside two electrons that metals trap within 4.2 Å of the H, and a level takes the lower of those in each method unless it says otherwise. That second search mostly began by drawing two metals together as the O between them made way. It had no learned potential, hops or settling, so how fast its form arises is unknown, and charge 0 wasn't started from it. A formation energy has the Fermi level at the conduction edge, counts O from ½O₂ and H from ½H₂ at rest, and has Kumagai and Oba's correction for a charge's images. A level (q/q′) is the Fermi level at which those charges tie. Levels are counted from the same method's conduction edge in the perfect cell, with its atoms at rest, so a negative one is in the gap and a positive one in the band. A site that has no such form, as one that traps nothing, has no value. Two sites of a cell that give the same values, as where they lead to one form, count once. The methods share their sites, so they can agree on a difference that is only the sites' scatter, and the margin is only about one standard error of a difference. From each method's conduction edge, 29 levels lay on average 0.57 eV higher in r²SCAN than in the RPA with G₀W₀'s edge, and 0.40 higher in HSE06 (19 and 14% of G₀W₀'s gap). DD-PBE0's and HISS's differed from the RPA's by 2 and 5% of it (root mean squares), though their gaps are 17% wider. In a larger sample r²SCAN's offset from the RPA was about 60% greater in Ga₂O₃ than in In-rich films, and HSE06's 35% (from seven and eight levels), so both probably understate a fall in levels with Ga. Shallow forms may ionise in a larger cell, and are commonest in films with little Ga. We found no measured thermodynamic level or formation energy of this defect in an amorphous film, so those and their trends with composition are unchecked. r²SCAN and HSE06 make H a shallow donor in crystalline ZnO, In₂O₃ and β-Ga₂O₃, as H or muonium is observed to be, while DD-PBE0 and HISS put its (+1/−1) level 0.3 eV under β-Ga₂O₃'s conduction edge. In dense amorphous InGaZnO₄ each method makes the lowest H⁺ stabler than the lowest H⁻ up to the conduction edge, in all eight cells, and in HSE06 no neutral atom was stable at any of 58 sites, as measured carriers and muons imply. A hydroxyl beside two trapped electrons, which was searched after that check, is stabler than the cell's lowest H⁺ at the edge in one of them in DD-PBE0 and HISS, and in none in r²SCAN or HSE06. With no bar set, H⁻'s filled level there (at the 50 or so sites where it stood out from the valence band) was on average 27% shallower in HSE06 than a measured state that grows with H but may be OH's, and 3 to 6% deeper in HISS and DD-PBE0. Five of hydrogen's harmonic wavenumbers in crystalline ZnO and In₂O₃ were 5.3% from measured ones in r²SCAN (root mean square, with the stretches' anharmonicity taken out), which just misses our bar of 5%. HSE06's gap of amorphous InGaZnO₄ is 21% under measured ones, and DD-PBE0's and HISS's are 8 to 9% over."], "members": [{"member": "In:Ga:Zn = 3:1:1, cooled at 10 K/ps", "note": "Over 32 of 32 sites, with a standard error of about 0.04. At 18 of those 32 sites it rests on a form that is shallow in r²SCAN, with a filled level over the conduction edge or within 0.3 eV of it, and half or more of such forms ionised in a larger cell.", "r²SCAN": 1.05, "HSE06": 0.9, "DD-PBE0": 0.57, "HISS": 0.62, "HSE06, relaxed": 0.86}, {"member": "In:Ga:Zn = 2:2:1, cooled at 10 K/ps", "note": "Over 30 of 32 sites, with a standard error of about 0.04. At 8 of those 30 sites it rests on a form that is shallow in r²SCAN, with a filled level over the conduction edge or within 0.3 eV of it, and half or more of such forms ionised in a larger cell.", "r²SCAN": 0.83, "HSE06": 0.64, "DD-PBE0": 0.25, "HISS": 0.36, "HSE06, relaxed": 0.6}], "agreement": {"margin": 0.06, "all methods": {"on_each_member's_sign": {"agree": 2, "disagree": 0}, "on_each_pair's_order": {"agree": 1, "disagree": 0}}, "HSE06 against r²SCAN": {"on_each_member's_sign": {"agree": 2, "disagree": 0}, "on_each_pair's_order": {"agree": 1, "disagree": 0}, "mean_difference": -0.17, "mean_absolute_difference_as_percent_of_the_mean_size": 18.1, "mean_absolute_difference_in_changes_between_members_as_percent_of_their_mean_size": 18.2}, "DD-PBE0 against r²SCAN": {"on_each_member's_sign": {"agree": 2, "disagree": 0}, "on_each_pair's_order": {"agree": 1, "disagree": 0}, "mean_difference": -0.53, "mean_absolute_difference_as_percent_of_the_mean_size": 56.4, "mean_absolute_difference_in_changes_between_members_as_percent_of_their_mean_size": 45.5}, "HISS against r²SCAN": {"on_each_member's_sign": {"agree": 2, "disagree": 0}, "on_each_pair's_order": {"agree": 1, "disagree": 0}, "mean_difference": -0.45, "mean_absolute_difference_as_percent_of_the_mean_size": 47.9, "mean_absolute_difference_in_changes_between_members_as_percent_of_their_mean_size": 18.2}, "HSE06, relaxed against r²SCAN": {"on_each_member's_sign": {"agree": 2, "disagree": 0}, "on_each_pair's_order": {"agree": 1, "disagree": 0}, "mean_difference": -0.21, "mean_absolute_difference_as_percent_of_the_mean_size": 22.3, "mean_absolute_difference_in_changes_between_members_as_percent_of_their_mean_size": 18.2}}}, {"quantity": "the mean over sites of the level (+1/−1) from the conduction edge once each charge has made the most downhill of its lowest few hops, if any, in eV", "methods_and_checks": ["Plane-wave PAW DFT, in periodic amorphous cells of about 72 metal atoms that a learned potential quenched and r²SCAN relaxed. r²SCAN found the structures, and the hybrids are single points there. DD-PBE0 has 1/ε∞ of exact exchange, and HISS is a double range-separated hybrid. \"HSE06, relaxed\" is no single point, but has each structure converged again in HSE06. At each charge DFT relaxed starting structures about the site, and for a full shell that stayed there a learned potential proposed more. The lowest form at the site was taken, which needn't be the lowest in the cell. Where hops were searched, it then settled, step by step, into any lower minimum that it reaches with its electrons kept, either over less than 0.2 eV or, if that minimum is no hop away, by a way no higher than its lowest hop. Values are for the settled form unless they say otherwise. H was searched throughout one sphere, of radius 3.5 Å about an O, so its forms lie at different places. At +1 it's a hydroxyl. At −1 it was searched as H⁻ on metal, and separately as a hydroxyl beside two electrons that metals trap within 4.2 Å of the H, and a level takes the lower of those in each method unless it says otherwise. That second search mostly began by drawing two metals together as the O between them made way. It had no learned potential, hops or settling, so how fast its form arises is unknown, and charge 0 wasn't started from it. A formation energy has the Fermi level at the conduction edge, counts O from ½O₂ and H from ½H₂ at rest, and has Kumagai and Oba's correction for a charge's images. A level (q/q′) is the Fermi level at which those charges tie. Levels are counted from the same method's conduction edge in the perfect cell, with its atoms at rest, so a negative one is in the gap and a positive one in the band. A site that has no such form, as one that traps nothing, has no value. Two sites of a cell that give the same values, as where they lead to one form, count once. The methods share their sites, so they can agree on a difference that is only the sites' scatter, and the margin is only about one standard error of a difference. From each method's conduction edge, 29 levels lay on average 0.57 eV higher in r²SCAN than in the RPA with G₀W₀'s edge, and 0.40 higher in HSE06 (19 and 14% of G₀W₀'s gap). DD-PBE0's and HISS's differed from the RPA's by 2 and 5% of it (root mean squares), though their gaps are 17% wider. In a larger sample r²SCAN's offset from the RPA was about 60% greater in Ga₂O₃ than in In-rich films, and HSE06's 35% (from seven and eight levels), so both probably understate a fall in levels with Ga. Shallow forms may ionise in a larger cell, and are commonest in films with little Ga. We found no measured thermodynamic level or formation energy of this defect in an amorphous film, so those and their trends with composition are unchecked. r²SCAN and HSE06 make H a shallow donor in crystalline ZnO, In₂O₃ and β-Ga₂O₃, as H or muonium is observed to be, while DD-PBE0 and HISS put its (+1/−1) level 0.3 eV under β-Ga₂O₃'s conduction edge. In dense amorphous InGaZnO₄ each method makes the lowest H⁺ stabler than the lowest H⁻ up to the conduction edge, in all eight cells, and in HSE06 no neutral atom was stable at any of 58 sites, as measured carriers and muons imply. A hydroxyl beside two trapped electrons, which was searched after that check, is stabler than the cell's lowest H⁺ at the edge in one of them in DD-PBE0 and HISS, and in none in r²SCAN or HSE06. With no bar set, H⁻'s filled level there (at the 50 or so sites where it stood out from the valence band) was on average 27% shallower in HSE06 than a measured state that grows with H but may be OH's, and 3 to 6% deeper in HISS and DD-PBE0. Five of hydrogen's harmonic wavenumbers in crystalline ZnO and In₂O₃ were 5.3% from measured ones in r²SCAN (root mean square, with the stretches' anharmonicity taken out), which just misses our bar of 5%. HSE06's gap of amorphous InGaZnO₄ is 21% under measured ones, and DD-PBE0's and HISS's are 8 to 9% over."], "members": [{"member": "In:Ga:Zn = 3:1:1, cooled at 10 K/ps", "note": "Over 32 of 32 sites, with a standard error of about 0.04. At 18 of those 32 sites it rests on a form that is shallow in r²SCAN, with a filled level over the conduction edge or within 0.3 eV of it, and half or more of such forms ionised in a larger cell.", "r²SCAN": 1.06, "HSE06": 0.91, "DD-PBE0": 0.58, "HISS": 0.62, "HSE06, relaxed": 0.86}, {"member": "In:Ga:Zn = 2:2:1, cooled at 10 K/ps", "note": "Over 30 of 32 sites, with a standard error of about 0.04. At 8 of those 30 sites it rests on a form that is shallow in r²SCAN, with a filled level over the conduction edge or within 0.3 eV of it, and half or more of such forms ionised in a larger cell.", "r²SCAN": 0.84, "HSE06": 0.65, "DD-PBE0": 0.25, "HISS": 0.36, "HSE06, relaxed": 0.6}], "agreement": {"margin": 0.06, "all methods": {"on_each_member's_sign": {"agree": 2, "disagree": 0}, "on_each_pair's_order": {"agree": 1, "disagree": 0}}, "HSE06 against r²SCAN": {"on_each_member's_sign": {"agree": 2, "disagree": 0}, "on_each_pair's_order": {"agree": 1, "disagree": 0}, "mean_difference": -0.17, "mean_absolute_difference_as_percent_of_the_mean_size": 17.9, "mean_absolute_difference_in_changes_between_members_as_percent_of_their_mean_size": 18.2}, "DD-PBE0 against r²SCAN": {"on_each_member's_sign": {"agree": 2, "disagree": 0}, "on_each_pair's_order": {"agree": 1, "disagree": 0}, "mean_difference": -0.535, "mean_absolute_difference_as_percent_of_the_mean_size": 56.3, "mean_absolute_difference_in_changes_between_members_as_percent_of_their_mean_size": 50.0}, "HISS against r²SCAN": {"on_each_member's_sign": {"agree": 2, "disagree": 0}, "on_each_pair's_order": {"agree": 1, "disagree": 0}, "mean_difference": -0.46, "mean_absolute_difference_as_percent_of_the_mean_size": 48.4, "mean_absolute_difference_in_changes_between_members_as_percent_of_their_mean_size": 18.2}, "HSE06, relaxed against r²SCAN": {"on_each_member's_sign": {"agree": 2, "disagree": 0}, "on_each_pair's_order": {"agree": 1, "disagree": 0}, "mean_difference": -0.22, "mean_absolute_difference_as_percent_of_the_mean_size": 23.2, "mean_absolute_difference_in_changes_between_members_as_percent_of_their_mean_size": 18.2}}}, {"quantity": "the mean over sites of the formation energy at charge +1, in eV", "methods_and_checks": ["Plane-wave PAW DFT, in periodic amorphous cells of about 72 metal atoms that a learned potential quenched and r²SCAN relaxed. r²SCAN found the structures, and the hybrids are single points there. DD-PBE0 has 1/ε∞ of exact exchange, and HISS is a double range-separated hybrid. \"HSE06, relaxed\" is no single point, but has each structure converged again in HSE06. At each charge DFT relaxed starting structures about the site, and for a full shell that stayed there a learned potential proposed more. The lowest form at the site was taken, which needn't be the lowest in the cell. Where hops were searched, it then settled, step by step, into any lower minimum that it reaches with its electrons kept, either over less than 0.2 eV or, if that minimum is no hop away, by a way no higher than its lowest hop. Values are for the settled form unless they say otherwise. H was searched throughout one sphere, of radius 3.5 Å about an O, so its forms lie at different places. At +1 it's a hydroxyl. At −1 it was searched as H⁻ on metal, and separately as a hydroxyl beside two electrons that metals trap within 4.2 Å of the H, and a level takes the lower of those in each method unless it says otherwise. That second search mostly began by drawing two metals together as the O between them made way. It had no learned potential, hops or settling, so how fast its form arises is unknown, and charge 0 wasn't started from it. A formation energy has the Fermi level at the conduction edge, counts O from ½O₂ and H from ½H₂ at rest, and has Kumagai and Oba's correction for a charge's images. A level (q/q′) is the Fermi level at which those charges tie. Levels are counted from the same method's conduction edge in the perfect cell, with its atoms at rest, so a negative one is in the gap and a positive one in the band. A site that has no such form, as one that traps nothing, has no value. Two sites of a cell that give the same values, as where they lead to one form, count once. The methods share their sites, so they can agree on a difference that is only the sites' scatter, and the margin is only about one standard error of a difference. From each method's conduction edge, 29 levels lay on average 0.57 eV higher in r²SCAN than in the RPA with G₀W₀'s edge, and 0.40 higher in HSE06 (19 and 14% of G₀W₀'s gap). DD-PBE0's and HISS's differed from the RPA's by 2 and 5% of it (root mean squares), though their gaps are 17% wider. In a larger sample r²SCAN's offset from the RPA was about 60% greater in Ga₂O₃ than in In-rich films, and HSE06's 35% (from seven and eight levels), so both probably understate a fall in levels with Ga. Shallow forms may ionise in a larger cell, and are commonest in films with little Ga. We found no measured thermodynamic level or formation energy of this defect in an amorphous film, so those and their trends with composition are unchecked. r²SCAN and HSE06 make H a shallow donor in crystalline ZnO, In₂O₃ and β-Ga₂O₃, as H or muonium is observed to be, while DD-PBE0 and HISS put its (+1/−1) level 0.3 eV under β-Ga₂O₃'s conduction edge. In dense amorphous InGaZnO₄ each method makes the lowest H⁺ stabler than the lowest H⁻ up to the conduction edge, in all eight cells, and in HSE06 no neutral atom was stable at any of 58 sites, as measured carriers and muons imply. A hydroxyl beside two trapped electrons, which was searched after that check, is stabler than the cell's lowest H⁺ at the edge in one of them in DD-PBE0 and HISS, and in none in r²SCAN or HSE06. With no bar set, H⁻'s filled level there (at the 50 or so sites where it stood out from the valence band) was on average 27% shallower in HSE06 than a measured state that grows with H but may be OH's, and 3 to 6% deeper in HISS and DD-PBE0. Five of hydrogen's harmonic wavenumbers in crystalline ZnO and In₂O₃ were 5.3% from measured ones in r²SCAN (root mean square, with the stretches' anharmonicity taken out), which just misses our bar of 5%. HSE06's gap of amorphous InGaZnO₄ is 21% under measured ones, and DD-PBE0's and HISS's are 8 to 9% over."], "members": [{"member": "In:Ga:Zn = 3:1:1, cooled at 10 K/ps", "note": "Over 32 of 32 sites, with a standard error of about 0.04.", "r²SCAN": -1.1, "HSE06": -0.98, "DD-PBE0": -0.64, "HISS": -0.67, "HSE06, relaxed": -0.94}, {"member": "In:Ga:Zn = 2:2:1, cooled at 10 K/ps", "note": "Over 32 of 32 sites, with a standard error of about 0.04.", "r²SCAN": -0.92, "HSE06": -0.73, "DD-PBE0": -0.33, "HISS": -0.39, "HSE06, relaxed": -0.69}], "agreement": {"margin": 0.06, "all methods": {"on_each_member's_sign": {"agree": 2, "disagree": 0}, "on_each_pair's_order": {"agree": 1, "disagree": 0}}, "HSE06 against r²SCAN": {"on_each_member's_sign": {"agree": 2, "disagree": 0}, "on_each_pair's_order": {"agree": 1, "disagree": 0}, "mean_difference": 0.155, "mean_absolute_difference_as_percent_of_the_mean_size": 15.3, "mean_absolute_difference_in_changes_between_members_as_percent_of_their_mean_size": 38.9}, "DD-PBE0 against r²SCAN": {"on_each_member's_sign": {"agree": 2, "disagree": 0}, "on_each_pair's_order": {"agree": 1, "disagree": 0}, "mean_difference": 0.525, "mean_absolute_difference_as_percent_of_the_mean_size": 52.0, "mean_absolute_difference_in_changes_between_members_as_percent_of_their_mean_size": 72.2}, "HISS against r²SCAN": {"on_each_member's_sign": {"agree": 2, "disagree": 0}, "on_each_pair's_order": {"agree": 1, "disagree": 0}, "mean_difference": 0.48, "mean_absolute_difference_as_percent_of_the_mean_size": 47.5, "mean_absolute_difference_in_changes_between_members_as_percent_of_their_mean_size": 55.6}, "HSE06, relaxed against r²SCAN": {"on_each_member's_sign": {"agree": 2, "disagree": 0}, "on_each_pair's_order": {"agree": 1, "disagree": 0}, "mean_difference": 0.195, "mean_absolute_difference_as_percent_of_the_mean_size": 19.3, "mean_absolute_difference_in_changes_between_members_as_percent_of_their_mean_size": 38.9}}}, {"quantity": "the mean over sites of the formation energy at charge −1, in eV", "methods_and_checks": ["Plane-wave PAW DFT, in periodic amorphous cells of about 72 metal atoms that a learned potential quenched and r²SCAN relaxed. r²SCAN found the structures, and the hybrids are single points there. DD-PBE0 has 1/ε∞ of exact exchange, and HISS is a double range-separated hybrid. \"HSE06, relaxed\" is no single point, but has each structure converged again in HSE06. At each charge DFT relaxed starting structures about the site, and for a full shell that stayed there a learned potential proposed more. The lowest form at the site was taken, which needn't be the lowest in the cell. Where hops were searched, it then settled, step by step, into any lower minimum that it reaches with its electrons kept, either over less than 0.2 eV or, if that minimum is no hop away, by a way no higher than its lowest hop. Values are for the settled form unless they say otherwise. H was searched throughout one sphere, of radius 3.5 Å about an O, so its forms lie at different places. At +1 it's a hydroxyl. At −1 it was searched as H⁻ on metal, and separately as a hydroxyl beside two electrons that metals trap within 4.2 Å of the H, and a level takes the lower of those in each method unless it says otherwise. That second search mostly began by drawing two metals together as the O between them made way. It had no learned potential, hops or settling, so how fast its form arises is unknown, and charge 0 wasn't started from it. A formation energy has the Fermi level at the conduction edge, counts O from ½O₂ and H from ½H₂ at rest, and has Kumagai and Oba's correction for a charge's images. A level (q/q′) is the Fermi level at which those charges tie. Levels are counted from the same method's conduction edge in the perfect cell, with its atoms at rest, so a negative one is in the gap and a positive one in the band. A site that has no such form, as one that traps nothing, has no value. Two sites of a cell that give the same values, as where they lead to one form, count once. The methods share their sites, so they can agree on a difference that is only the sites' scatter, and the margin is only about one standard error of a difference. From each method's conduction edge, 29 levels lay on average 0.57 eV higher in r²SCAN than in the RPA with G₀W₀'s edge, and 0.40 higher in HSE06 (19 and 14% of G₀W₀'s gap). DD-PBE0's and HISS's differed from the RPA's by 2 and 5% of it (root mean squares), though their gaps are 17% wider. In a larger sample r²SCAN's offset from the RPA was about 60% greater in Ga₂O₃ than in In-rich films, and HSE06's 35% (from seven and eight levels), so both probably understate a fall in levels with Ga. Shallow forms may ionise in a larger cell, and are commonest in films with little Ga. We found no measured thermodynamic level or formation energy of this defect in an amorphous film, so those and their trends with composition are unchecked. r²SCAN and HSE06 make H a shallow donor in crystalline ZnO, In₂O₃ and β-Ga₂O₃, as H or muonium is observed to be, while DD-PBE0 and HISS put its (+1/−1) level 0.3 eV under β-Ga₂O₃'s conduction edge. In dense amorphous InGaZnO₄ each method makes the lowest H⁺ stabler than the lowest H⁻ up to the conduction edge, in all eight cells, and in HSE06 no neutral atom was stable at any of 58 sites, as measured carriers and muons imply. A hydroxyl beside two trapped electrons, which was searched after that check, is stabler than the cell's lowest H⁺ at the edge in one of them in DD-PBE0 and HISS, and in none in r²SCAN or HSE06. With no bar set, H⁻'s filled level there (at the 50 or so sites where it stood out from the valence band) was on average 27% shallower in HSE06 than a measured state that grows with H but may be OH's, and 3 to 6% deeper in HISS and DD-PBE0. Five of hydrogen's harmonic wavenumbers in crystalline ZnO and In₂O₃ were 5.3% from measured ones in r²SCAN (root mean square, with the stretches' anharmonicity taken out), which just misses our bar of 5%. HSE06's gap of amorphous InGaZnO₄ is 21% under measured ones, and DD-PBE0's and HISS's are 8 to 9% over."], "members": [{"member": "In:Ga:Zn = 3:1:1, cooled at 10 K/ps", "note": "Over 32 of 32 sites, with a standard error of about 0.06. At 18 of those 32 sites it rests on a form that is shallow in r²SCAN, with a filled level over the conduction edge or within 0.3 eV of it, and half or more of such forms ionised in a larger cell.", "r²SCAN": 1.0, "HSE06": 0.83, "DD-PBE0": 0.5, "HISS": 0.58, "HSE06, relaxed": 0.78}, {"member": "In:Ga:Zn = 2:2:1, cooled at 10 K/ps", "note": "Over 30 of 32 sites, with a standard error of about 0.08. At 8 of those 30 sites it rests on a form that is shallow in r²SCAN, with a filled level over the conduction edge or within 0.3 eV of it, and half or more of such forms ionised in a larger cell.", "r²SCAN": 0.73, "HSE06": 0.55, "DD-PBE0": 0.16, "HISS": 0.32, "HSE06, relaxed": 0.5}], "agreement": {"margin": 0.11, "all methods": {"on_each_member's_sign": {"agree": 2, "disagree": 0}, "on_each_pair's_order": {"agree": 1, "disagree": 0}}, "HSE06 against r²SCAN": {"on_each_member's_sign": {"agree": 2, "disagree": 0}, "on_each_pair's_order": {"agree": 1, "disagree": 0}, "mean_difference": -0.175, "mean_absolute_difference_as_percent_of_the_mean_size": 20.2, "mean_absolute_difference_in_changes_between_members_as_percent_of_their_mean_size": 3.7}, "DD-PBE0 against r²SCAN": {"on_each_member's_sign": {"agree": 2, "disagree": 0}, "on_each_pair's_order": {"agree": 1, "disagree": 0}, "mean_difference": -0.535, "mean_absolute_difference_as_percent_of_the_mean_size": 61.8, "mean_absolute_difference_in_changes_between_members_as_percent_of_their_mean_size": 25.9}, "HISS against r²SCAN": {"on_each_member's_sign": {"agree": 2, "disagree": 0}, "on_each_pair's_order": {"agree": 1, "disagree": 0}, "mean_difference": -0.415, "mean_absolute_difference_as_percent_of_the_mean_size": 48.0, "mean_absolute_difference_in_changes_between_members_as_percent_of_their_mean_size": 3.7}, "HSE06, relaxed against r²SCAN": {"on_each_member's_sign": {"agree": 2, "disagree": 0}, "on_each_pair's_order": {"agree": 1, "disagree": 0}, "mean_difference": -0.225, "mean_absolute_difference_as_percent_of_the_mean_size": 26.0, "mean_absolute_difference_in_changes_between_members_as_percent_of_their_mean_size": 3.7}}}, {"quantity": "the mean over sites of the highest filled Kohn–Sham level with over 8% on H, where that is near or over the valence edge, at charge −1, from the conduction edge, in eV", "methods_and_checks": ["Plane-wave PAW DFT, in periodic amorphous cells of about 72 metal atoms that a learned potential quenched and r²SCAN relaxed. r²SCAN found the structures, and the hybrids are single points there. DD-PBE0 has 1/ε∞ of exact exchange, and HISS is a double range-separated hybrid. \"HSE06, relaxed\" is no single point, but has each structure converged again in HSE06. At each charge DFT relaxed starting structures about the site, and for a full shell that stayed there a learned potential proposed more. The lowest form at the site was taken, which needn't be the lowest in the cell. Where hops were searched, it then settled, step by step, into any lower minimum that it reaches with its electrons kept, either over less than 0.2 eV or, if that minimum is no hop away, by a way no higher than its lowest hop. Values are for the settled form unless they say otherwise. H was searched throughout one sphere, of radius 3.5 Å about an O, so its forms lie at different places. At +1 it's a hydroxyl. At −1 it was searched as H⁻ on metal, and separately as a hydroxyl beside two electrons that metals trap within 4.2 Å of the H, and a level takes the lower of those in each method unless it says otherwise. That second search mostly began by drawing two metals together as the O between them made way. It had no learned potential, hops or settling, so how fast its form arises is unknown, and charge 0 wasn't started from it. A formation energy has the Fermi level at the conduction edge, counts O from ½O₂ and H from ½H₂ at rest, and has Kumagai and Oba's correction for a charge's images. A level (q/q′) is the Fermi level at which those charges tie. Levels are counted from the same method's conduction edge in the perfect cell, with its atoms at rest, so a negative one is in the gap and a positive one in the band. A site that has no such form, as one that traps nothing, has no value. Two sites of a cell that give the same values, as where they lead to one form, count once. The methods share their sites, so they can agree on a difference that is only the sites' scatter, and the margin is only about one standard error of a difference. From each method's conduction edge, 29 levels lay on average 0.57 eV higher in r²SCAN than in the RPA with G₀W₀'s edge, and 0.40 higher in HSE06 (19 and 14% of G₀W₀'s gap). DD-PBE0's and HISS's differed from the RPA's by 2 and 5% of it (root mean squares), though their gaps are 17% wider. In a larger sample r²SCAN's offset from the RPA was about 60% greater in Ga₂O₃ than in In-rich films, and HSE06's 35% (from seven and eight levels), so both probably understate a fall in levels with Ga. Shallow forms may ionise in a larger cell, and are commonest in films with little Ga. We found no measured thermodynamic level or formation energy of this defect in an amorphous film, so those and their trends with composition are unchecked. r²SCAN and HSE06 make H a shallow donor in crystalline ZnO, In₂O₃ and β-Ga₂O₃, as H or muonium is observed to be, while DD-PBE0 and HISS put its (+1/−1) level 0.3 eV under β-Ga₂O₃'s conduction edge. In dense amorphous InGaZnO₄ each method makes the lowest H⁺ stabler than the lowest H⁻ up to the conduction edge, in all eight cells, and in HSE06 no neutral atom was stable at any of 58 sites, as measured carriers and muons imply. A hydroxyl beside two trapped electrons, which was searched after that check, is stabler than the cell's lowest H⁺ at the edge in one of them in DD-PBE0 and HISS, and in none in r²SCAN or HSE06. With no bar set, H⁻'s filled level there (at the 50 or so sites where it stood out from the valence band) was on average 27% shallower in HSE06 than a measured state that grows with H but may be OH's, and 3 to 6% deeper in HISS and DD-PBE0. Five of hydrogen's harmonic wavenumbers in crystalline ZnO and In₂O₃ were 5.3% from measured ones in r²SCAN (root mean square, with the stretches' anharmonicity taken out), which just misses our bar of 5%. HSE06's gap of amorphous InGaZnO₄ is 21% under measured ones, and DD-PBE0's and HISS's are 8 to 9% over."], "members": [{"member": "In:Ga:Zn = 3:1:1, cooled at 10 K/ps", "note": "Over 27 of 32 sites, with a standard error of about 0.04. It leaves out any site whose level is buried in the valence band in one of these methods, and so may be too shallow.", "HSE06": -1.75, "DD-PBE0": -2.52, "HISS": -2.55, "HSE06, relaxed": -1.8}, {"member": "In:Ga:Zn = 2:2:1, cooled at 10 K/ps", "note": "Over 25 of 32 sites, with a standard error of about 0.06. It leaves out any site whose level is buried in the valence band in one of these methods, and so may be too shallow.", "HSE06": -2.0, "DD-PBE0": -2.93, "HISS": -2.8, "HSE06, relaxed": -2.05}], "agreement": {"margin": 0.09, "all methods": {"on_each_member's_sign": {"agree": 2, "disagree": 0}, "on_each_pair's_order": {"agree": 1, "disagree": 0}}, "DD-PBE0 against HSE06": {"on_each_member's_sign": {"agree": 2, "disagree": 0}, "on_each_pair's_order": {"agree": 1, "disagree": 0}, "mean_difference": -0.85, "mean_absolute_difference_as_percent_of_the_mean_size": 45.3, "mean_absolute_difference_in_changes_between_members_as_percent_of_their_mean_size": 64.0}, "HISS against HSE06": {"on_each_member's_sign": {"agree": 2, "disagree": 0}, "on_each_pair's_order": {"agree": 1, "disagree": 0}, "mean_difference": -0.8, "mean_absolute_difference_as_percent_of_the_mean_size": 42.7, "mean_absolute_difference_in_changes_between_members_as_percent_of_their_mean_size": 0.0}, "HSE06, relaxed against HSE06": {"on_each_member's_sign": {"agree": 2, "disagree": 0}, "on_each_pair's_order": {"agree": 1, "disagree": 0}, "mean_difference": -0.05, "mean_absolute_difference_as_percent_of_the_mean_size": 2.7, "mean_absolute_difference_in_changes_between_members_as_percent_of_their_mean_size": 0.0}}}, {"quantity": "the mean over sites of the trapped electrons' Kohn–Sham level, where it's the highest filled one, at charge −1, from the conduction edge, in eV", "methods_and_checks": ["Plane-wave PAW DFT, in periodic amorphous cells of about 72 metal atoms that a learned potential quenched and r²SCAN relaxed. r²SCAN found the structures, and the hybrids are single points there. DD-PBE0 has 1/ε∞ of exact exchange, and HISS is a double range-separated hybrid. \"HSE06, relaxed\" is no single point, but has each structure converged again in HSE06. At each charge DFT relaxed starting structures about the site, and for a full shell that stayed there a learned potential proposed more. The lowest form at the site was taken, which needn't be the lowest in the cell. Where hops were searched, it then settled, step by step, into any lower minimum that it reaches with its electrons kept, either over less than 0.2 eV or, if that minimum is no hop away, by a way no higher than its lowest hop. Values are for the settled form unless they say otherwise. H was searched throughout one sphere, of radius 3.5 Å about an O, so its forms lie at different places. At +1 it's a hydroxyl. At −1 it was searched as H⁻ on metal, and separately as a hydroxyl beside two electrons that metals trap within 4.2 Å of the H, and a level takes the lower of those in each method unless it says otherwise. That second search mostly began by drawing two metals together as the O between them made way. It had no learned potential, hops or settling, so how fast its form arises is unknown, and charge 0 wasn't started from it. A formation energy has the Fermi level at the conduction edge, counts O from ½O₂ and H from ½H₂ at rest, and has Kumagai and Oba's correction for a charge's images. A level (q/q′) is the Fermi level at which those charges tie. Levels are counted from the same method's conduction edge in the perfect cell, with its atoms at rest, so a negative one is in the gap and a positive one in the band. A site that has no such form, as one that traps nothing, has no value. Two sites of a cell that give the same values, as where they lead to one form, count once. The methods share their sites, so they can agree on a difference that is only the sites' scatter, and the margin is only about one standard error of a difference. From each method's conduction edge, 29 levels lay on average 0.57 eV higher in r²SCAN than in the RPA with G₀W₀'s edge, and 0.40 higher in HSE06 (19 and 14% of G₀W₀'s gap). DD-PBE0's and HISS's differed from the RPA's by 2 and 5% of it (root mean squares), though their gaps are 17% wider. In a larger sample r²SCAN's offset from the RPA was about 60% greater in Ga₂O₃ than in In-rich films, and HSE06's 35% (from seven and eight levels), so both probably understate a fall in levels with Ga. Shallow forms may ionise in a larger cell, and are commonest in films with little Ga. We found no measured thermodynamic level or formation energy of this defect in an amorphous film, so those and their trends with composition are unchecked. r²SCAN and HSE06 make H a shallow donor in crystalline ZnO, In₂O₃ and β-Ga₂O₃, as H or muonium is observed to be, while DD-PBE0 and HISS put its (+1/−1) level 0.3 eV under β-Ga₂O₃'s conduction edge. In dense amorphous InGaZnO₄ each method makes the lowest H⁺ stabler than the lowest H⁻ up to the conduction edge, in all eight cells, and in HSE06 no neutral atom was stable at any of 58 sites, as measured carriers and muons imply. A hydroxyl beside two trapped electrons, which was searched after that check, is stabler than the cell's lowest H⁺ at the edge in one of them in DD-PBE0 and HISS, and in none in r²SCAN or HSE06. With no bar set, H⁻'s filled level there (at the 50 or so sites where it stood out from the valence band) was on average 27% shallower in HSE06 than a measured state that grows with H but may be OH's, and 3 to 6% deeper in HISS and DD-PBE0. Five of hydrogen's harmonic wavenumbers in crystalline ZnO and In₂O₃ were 5.3% from measured ones in r²SCAN (root mean square, with the stretches' anharmonicity taken out), which just misses our bar of 5%. HSE06's gap of amorphous InGaZnO₄ is 21% under measured ones, and DD-PBE0's and HISS's are 8 to 9% over."], "members": [{"member": "In:Ga:Zn = 3:1:1, cooled at 10 K/ps", "note": "Over 31 of 32 sites, with a standard error of about 0.07. It leaves out any site whose level is buried in the valence band in one of these methods, and so may be too shallow. At 20 of those 31 sites it rests on a form that is shallow in r²SCAN, with a filled level over the conduction edge or within 0.3 eV of it, and half or more of such forms ionised in a larger cell.", "r²SCAN": -0.14, "HSE06": -0.64, "DD-PBE0": -1.35, "HISS": -1.09, "HSE06, relaxed": -0.8}, {"member": "In:Ga:Zn = 2:2:1, cooled at 10 K/ps", "note": "Over 30 of 32 sites, with a standard error of about 0.06. It leaves out any site whose level is buried in the valence band in one of these methods, and so may be too shallow. At 8 of those 30 sites it rests on a form that is shallow in r²SCAN, with a filled level over the conduction edge or within 0.3 eV of it, and half or more of such forms ionised in a larger cell.", "r²SCAN": -0.42, "HSE06": -1.01, "DD-PBE0": -1.86, "HISS": -1.52, "HSE06, relaxed": -1.12}], "agreement": {"margin": 0.1, "all methods": {"on_each_member's_sign": {"agree": 2, "disagree": 0}, "on_each_pair's_order": {"agree": 1, "disagree": 0}}, "HSE06 against r²SCAN": {"on_each_member's_sign": {"agree": 2, "disagree": 0}, "on_each_pair's_order": {"agree": 1, "disagree": 0}, "mean_difference": -0.545, "mean_absolute_difference_as_percent_of_the_mean_size": 194.6, "mean_absolute_difference_in_changes_between_members_as_percent_of_their_mean_size": 32.1}, "DD-PBE0 against r²SCAN": {"on_each_member's_sign": {"agree": 2, "disagree": 0}, "on_each_pair's_order": {"agree": 1, "disagree": 0}, "mean_difference": -1.33, "mean_absolute_difference_as_percent_of_the_mean_size": 473.2, "mean_absolute_difference_in_changes_between_members_as_percent_of_their_mean_size": 82.1}, "HISS against r²SCAN": {"on_each_member's_sign": {"agree": 2, "disagree": 0}, "on_each_pair's_order": {"agree": 1, "disagree": 0}, "mean_difference": -1.03, "mean_absolute_difference_as_percent_of_the_mean_size": 366.1, "mean_absolute_difference_in_changes_between_members_as_percent_of_their_mean_size": 53.6}, "HSE06, relaxed against r²SCAN": {"on_each_member's_sign": {"agree": 2, "disagree": 0}, "on_each_pair's_order": {"agree": 1, "disagree": 0}, "mean_difference": -0.68, "mean_absolute_difference_as_percent_of_the_mean_size": 242.9, "mean_absolute_difference_in_changes_between_members_as_percent_of_their_mean_size": 14.3}}}, {"quantity": "the mean over sites of the level (+1/−1) from the conduction edge with H⁻ alone at −1, in eV", "methods_and_checks": ["Plane-wave PAW DFT, in periodic amorphous cells of about 72 metal atoms that a learned potential quenched and r²SCAN relaxed. r²SCAN found the structures, and the hybrids are single points there. DD-PBE0 has 1/ε∞ of exact exchange, and HISS is a double range-separated hybrid. \"HSE06, relaxed\" is no single point, but has each structure converged again in HSE06. At each charge DFT relaxed starting structures about the site, and for a full shell that stayed there a learned potential proposed more. The lowest form at the site was taken, which needn't be the lowest in the cell. Where hops were searched, it then settled, step by step, into any lower minimum that it reaches with its electrons kept, either over less than 0.2 eV or, if that minimum is no hop away, by a way no higher than its lowest hop. Values are for the settled form unless they say otherwise. H was searched throughout one sphere, of radius 3.5 Å about an O, so its forms lie at different places. At +1 it's a hydroxyl. At −1 it was searched as H⁻ on metal, and separately as a hydroxyl beside two electrons that metals trap within 4.2 Å of the H, and a level takes the lower of those in each method unless it says otherwise. That second search mostly began by drawing two metals together as the O between them made way. It had no learned potential, hops or settling, so how fast its form arises is unknown, and charge 0 wasn't started from it. A formation energy has the Fermi level at the conduction edge, counts O from ½O₂ and H from ½H₂ at rest, and has Kumagai and Oba's correction for a charge's images. A level (q/q′) is the Fermi level at which those charges tie. Levels are counted from the same method's conduction edge in the perfect cell, with its atoms at rest, so a negative one is in the gap and a positive one in the band. A site that has no such form, as one that traps nothing, has no value. Two sites of a cell that give the same values, as where they lead to one form, count once. The methods share their sites, so they can agree on a difference that is only the sites' scatter, and the margin is only about one standard error of a difference. From each method's conduction edge, 29 levels lay on average 0.57 eV higher in r²SCAN than in the RPA with G₀W₀'s edge, and 0.40 higher in HSE06 (19 and 14% of G₀W₀'s gap). DD-PBE0's and HISS's differed from the RPA's by 2 and 5% of it (root mean squares), though their gaps are 17% wider. In a larger sample r²SCAN's offset from the RPA was about 60% greater in Ga₂O₃ than in In-rich films, and HSE06's 35% (from seven and eight levels), so both probably understate a fall in levels with Ga. Shallow forms may ionise in a larger cell, and are commonest in films with little Ga. We found no measured thermodynamic level or formation energy of this defect in an amorphous film, so those and their trends with composition are unchecked. r²SCAN and HSE06 make H a shallow donor in crystalline ZnO, In₂O₃ and β-Ga₂O₃, as H or muonium is observed to be, while DD-PBE0 and HISS put its (+1/−1) level 0.3 eV under β-Ga₂O₃'s conduction edge. In dense amorphous InGaZnO₄ each method makes the lowest H⁺ stabler than the lowest H⁻ up to the conduction edge, in all eight cells, and in HSE06 no neutral atom was stable at any of 58 sites, as measured carriers and muons imply. A hydroxyl beside two trapped electrons, which was searched after that check, is stabler than the cell's lowest H⁺ at the edge in one of them in DD-PBE0 and HISS, and in none in r²SCAN or HSE06. With no bar set, H⁻'s filled level there (at the 50 or so sites where it stood out from the valence band) was on average 27% shallower in HSE06 than a measured state that grows with H but may be OH's, and 3 to 6% deeper in HISS and DD-PBE0. Five of hydrogen's harmonic wavenumbers in crystalline ZnO and In₂O₃ were 5.3% from measured ones in r²SCAN (root mean square, with the stretches' anharmonicity taken out), which just misses our bar of 5%. HSE06's gap of amorphous InGaZnO₄ is 21% under measured ones, and DD-PBE0's and HISS's are 8 to 9% over."], "members": [{"member": "In:Ga:Zn = 3:1:1, cooled at 10 K/ps", "note": "Over 30 of 32 sites, with a standard error of about 0.03.", "r²SCAN": 1.28, "HSE06": 1.15, "DD-PBE0": 0.81, "HISS": 0.8, "HSE06, relaxed": 1.11}, {"member": "In:Ga:Zn = 2:2:1, cooled at 10 K/ps", "note": "Over 31 of 32 sites, with a standard error of about 0.04.", "r²SCAN": 1.12, "HSE06": 0.96, "DD-PBE0": 0.55, "HISS": 0.61, "HSE06, relaxed": 0.92}], "agreement": {"margin": 0.06, "all methods": {"on_each_member's_sign": {"agree": 2, "disagree": 0}, "on_each_pair's_order": {"agree": 1, "disagree": 0}}, "HSE06 against r²SCAN": {"on_each_member's_sign": {"agree": 2, "disagree": 0}, "on_each_pair's_order": {"agree": 1, "disagree": 0}, "mean_difference": -0.145, "mean_absolute_difference_as_percent_of_the_mean_size": 12.1, "mean_absolute_difference_in_changes_between_members_as_percent_of_their_mean_size": 18.8}, "DD-PBE0 against r²SCAN": {"on_each_member's_sign": {"agree": 2, "disagree": 0}, "on_each_pair's_order": {"agree": 1, "disagree": 0}, "mean_difference": -0.52, "mean_absolute_difference_as_percent_of_the_mean_size": 43.3, "mean_absolute_difference_in_changes_between_members_as_percent_of_their_mean_size": 62.5}, "HISS against r²SCAN": {"on_each_member's_sign": {"agree": 2, "disagree": 0}, "on_each_pair's_order": {"agree": 1, "disagree": 0}, "mean_difference": -0.495, "mean_absolute_difference_as_percent_of_the_mean_size": 41.2, "mean_absolute_difference_in_changes_between_members_as_percent_of_their_mean_size": 18.8}, "HSE06, relaxed against r²SCAN": {"on_each_member's_sign": {"agree": 2, "disagree": 0}, "on_each_pair's_order": {"agree": 1, "disagree": 0}, "mean_difference": -0.185, "mean_absolute_difference_as_percent_of_the_mean_size": 15.4, "mean_absolute_difference_in_changes_between_members_as_percent_of_their_mean_size": 18.8}}}, {"quantity": "the mean over sites of the formation energy at charge −1 with H⁻ alone, in eV", "methods_and_checks": ["Plane-wave PAW DFT, in periodic amorphous cells of about 72 metal atoms that a learned potential quenched and r²SCAN relaxed. r²SCAN found the structures, and the hybrids are single points there. DD-PBE0 has 1/ε∞ of exact exchange, and HISS is a double range-separated hybrid. \"HSE06, relaxed\" is no single point, but has each structure converged again in HSE06. At each charge DFT relaxed starting structures about the site, and for a full shell that stayed there a learned potential proposed more. The lowest form at the site was taken, which needn't be the lowest in the cell. Where hops were searched, it then settled, step by step, into any lower minimum that it reaches with its electrons kept, either over less than 0.2 eV or, if that minimum is no hop away, by a way no higher than its lowest hop. Values are for the settled form unless they say otherwise. H was searched throughout one sphere, of radius 3.5 Å about an O, so its forms lie at different places. At +1 it's a hydroxyl. At −1 it was searched as H⁻ on metal, and separately as a hydroxyl beside two electrons that metals trap within 4.2 Å of the H, and a level takes the lower of those in each method unless it says otherwise. That second search mostly began by drawing two metals together as the O between them made way. It had no learned potential, hops or settling, so how fast its form arises is unknown, and charge 0 wasn't started from it. A formation energy has the Fermi level at the conduction edge, counts O from ½O₂ and H from ½H₂ at rest, and has Kumagai and Oba's correction for a charge's images. A level (q/q′) is the Fermi level at which those charges tie. Levels are counted from the same method's conduction edge in the perfect cell, with its atoms at rest, so a negative one is in the gap and a positive one in the band. A site that has no such form, as one that traps nothing, has no value. Two sites of a cell that give the same values, as where they lead to one form, count once. The methods share their sites, so they can agree on a difference that is only the sites' scatter, and the margin is only about one standard error of a difference. From each method's conduction edge, 29 levels lay on average 0.57 eV higher in r²SCAN than in the RPA with G₀W₀'s edge, and 0.40 higher in HSE06 (19 and 14% of G₀W₀'s gap). DD-PBE0's and HISS's differed from the RPA's by 2 and 5% of it (root mean squares), though their gaps are 17% wider. In a larger sample r²SCAN's offset from the RPA was about 60% greater in Ga₂O₃ than in In-rich films, and HSE06's 35% (from seven and eight levels), so both probably understate a fall in levels with Ga. Shallow forms may ionise in a larger cell, and are commonest in films with little Ga. We found no measured thermodynamic level or formation energy of this defect in an amorphous film, so those and their trends with composition are unchecked. r²SCAN and HSE06 make H a shallow donor in crystalline ZnO, In₂O₃ and β-Ga₂O₃, as H or muonium is observed to be, while DD-PBE0 and HISS put its (+1/−1) level 0.3 eV under β-Ga₂O₃'s conduction edge. In dense amorphous InGaZnO₄ each method makes the lowest H⁺ stabler than the lowest H⁻ up to the conduction edge, in all eight cells, and in HSE06 no neutral atom was stable at any of 58 sites, as measured carriers and muons imply. A hydroxyl beside two trapped electrons, which was searched after that check, is stabler than the cell's lowest H⁺ at the edge in one of them in DD-PBE0 and HISS, and in none in r²SCAN or HSE06. With no bar set, H⁻'s filled level there (at the 50 or so sites where it stood out from the valence band) was on average 27% shallower in HSE06 than a measured state that grows with H but may be OH's, and 3 to 6% deeper in HISS and DD-PBE0. Five of hydrogen's harmonic wavenumbers in crystalline ZnO and In₂O₃ were 5.3% from measured ones in r²SCAN (root mean square, with the stretches' anharmonicity taken out), which just misses our bar of 5%. HSE06's gap of amorphous InGaZnO₄ is 21% under measured ones, and DD-PBE0's and HISS's are 8 to 9% over."], "members": [{"member": "In:Ga:Zn = 3:1:1, cooled at 10 K/ps", "note": "Over 30 of 32 sites, with a standard error of about 0.05.", "r²SCAN": 1.47, "HSE06": 1.34, "DD-PBE0": 0.99, "HISS": 0.94, "HSE06, relaxed": 1.3}, {"member": "In:Ga:Zn = 2:2:1, cooled at 10 K/ps", "note": "Over 31 of 32 sites, with a standard error of about 0.07.", "r²SCAN": 1.31, "HSE06": 1.18, "DD-PBE0": 0.76, "HISS": 0.83, "HSE06, relaxed": 1.14}], "agreement": {"margin": 0.1, "all methods": {"on_each_member's_sign": {"agree": 2, "disagree": 0}, "on_each_pair's_order": {"agree": 1, "disagree": 0}}, "HSE06 against r²SCAN": {"on_each_member's_sign": {"agree": 2, "disagree": 0}, "on_each_pair's_order": {"agree": 1, "disagree": 0}, "mean_difference": -0.13, "mean_absolute_difference_as_percent_of_the_mean_size": 9.4, "mean_absolute_difference_in_changes_between_members_as_percent_of_their_mean_size": 0.0}, "DD-PBE0 against r²SCAN": {"on_each_member's_sign": {"agree": 2, "disagree": 0}, "on_each_pair's_order": {"agree": 1, "disagree": 0}, "mean_difference": -0.515, "mean_absolute_difference_as_percent_of_the_mean_size": 37.1, "mean_absolute_difference_in_changes_between_members_as_percent_of_their_mean_size": 43.8}, "HISS against r²SCAN": {"on_each_member's_sign": {"agree": 2, "disagree": 0}, "on_each_pair's_order": {"agree": 1, "disagree": 0}, "mean_difference": -0.505, "mean_absolute_difference_as_percent_of_the_mean_size": 36.3, "mean_absolute_difference_in_changes_between_members_as_percent_of_their_mean_size": 31.2}, "HSE06, relaxed against r²SCAN": {"on_each_member's_sign": {"agree": 2, "disagree": 0}, "on_each_pair's_order": {"agree": 1, "disagree": 0}, "mean_difference": -0.17, "mean_absolute_difference_as_percent_of_the_mean_size": 12.2, "mean_absolute_difference_in_changes_between_members_as_percent_of_their_mean_size": 0.0}}}, {"quantity": "the mean over sites of the energy at charge −1 of the hydroxyl beside trapped electrons, over H⁻'s, in eV", "methods_and_checks": ["Plane-wave PAW DFT, in periodic amorphous cells of about 72 metal atoms that a learned potential quenched and r²SCAN relaxed. r²SCAN found the structures, and the hybrids are single points there. DD-PBE0 has 1/ε∞ of exact exchange, and HISS is a double range-separated hybrid. \"HSE06, relaxed\" is no single point, but has each structure converged again in HSE06. At each charge DFT relaxed starting structures about the site, and for a full shell that stayed there a learned potential proposed more. The lowest form at the site was taken, which needn't be the lowest in the cell. Where hops were searched, it then settled, step by step, into any lower minimum that it reaches with its electrons kept, either over less than 0.2 eV or, if that minimum is no hop away, by a way no higher than its lowest hop. Values are for the settled form unless they say otherwise. H was searched throughout one sphere, of radius 3.5 Å about an O, so its forms lie at different places. At +1 it's a hydroxyl. At −1 it was searched as H⁻ on metal, and separately as a hydroxyl beside two electrons that metals trap within 4.2 Å of the H, and a level takes the lower of those in each method unless it says otherwise. That second search mostly began by drawing two metals together as the O between them made way. It had no learned potential, hops or settling, so how fast its form arises is unknown, and charge 0 wasn't started from it. A formation energy has the Fermi level at the conduction edge, counts O from ½O₂ and H from ½H₂ at rest, and has Kumagai and Oba's correction for a charge's images. A level (q/q′) is the Fermi level at which those charges tie. Levels are counted from the same method's conduction edge in the perfect cell, with its atoms at rest, so a negative one is in the gap and a positive one in the band. A site that has no such form, as one that traps nothing, has no value. Two sites of a cell that give the same values, as where they lead to one form, count once. The methods share their sites, so they can agree on a difference that is only the sites' scatter, and the margin is only about one standard error of a difference. From each method's conduction edge, 29 levels lay on average 0.57 eV higher in r²SCAN than in the RPA with G₀W₀'s edge, and 0.40 higher in HSE06 (19 and 14% of G₀W₀'s gap). DD-PBE0's and HISS's differed from the RPA's by 2 and 5% of it (root mean squares), though their gaps are 17% wider. In a larger sample r²SCAN's offset from the RPA was about 60% greater in Ga₂O₃ than in In-rich films, and HSE06's 35% (from seven and eight levels), so both probably understate a fall in levels with Ga. Shallow forms may ionise in a larger cell, and are commonest in films with little Ga. We found no measured thermodynamic level or formation energy of this defect in an amorphous film, so those and their trends with composition are unchecked. r²SCAN and HSE06 make H a shallow donor in crystalline ZnO, In₂O₃ and β-Ga₂O₃, as H or muonium is observed to be, while DD-PBE0 and HISS put its (+1/−1) level 0.3 eV under β-Ga₂O₃'s conduction edge. In dense amorphous InGaZnO₄ each method makes the lowest H⁺ stabler than the lowest H⁻ up to the conduction edge, in all eight cells, and in HSE06 no neutral atom was stable at any of 58 sites, as measured carriers and muons imply. A hydroxyl beside two trapped electrons, which was searched after that check, is stabler than the cell's lowest H⁺ at the edge in one of them in DD-PBE0 and HISS, and in none in r²SCAN or HSE06. With no bar set, H⁻'s filled level there (at the 50 or so sites where it stood out from the valence band) was on average 27% shallower in HSE06 than a measured state that grows with H but may be OH's, and 3 to 6% deeper in HISS and DD-PBE0. Five of hydrogen's harmonic wavenumbers in crystalline ZnO and In₂O₃ were 5.3% from measured ones in r²SCAN (root mean square, with the stretches' anharmonicity taken out), which just misses our bar of 5%. HSE06's gap of amorphous InGaZnO₄ is 21% under measured ones, and DD-PBE0's and HISS's are 8 to 9% over."], "members": [{"member": "In:Ga:Zn = 3:1:1, cooled at 10 K/ps", "note": "Over 30 of 32 sites, with a standard error of about 0.07. At 19 of those 30 sites it rests on a form that is shallow in r²SCAN, with a filled level over the conduction edge or within 0.3 eV of it, and half or more of such forms ionised in a larger cell.", "r²SCAN": -0.45, "HSE06": -0.47, "DD-PBE0": -0.45, "HISS": -0.28, "HSE06, relaxed": -0.49}, {"member": "In:Ga:Zn = 2:2:1, cooled at 10 K/ps", "note": "Over 29 of 32 sites, with a standard error of about 0.07. At 8 of those 29 sites it rests on a form that is shallow in r²SCAN, with a filled level over the conduction edge or within 0.3 eV of it, and half or more of such forms ionised in a larger cell.", "r²SCAN": -0.58, "HSE06": -0.64, "DD-PBE0": -0.61, "HISS": -0.5, "HSE06, relaxed": -0.64}], "agreement": {"margin": 0.1, "all methods": {"on_each_member's_sign": {"agree": 2, "disagree": 0}, "on_each_pair's_order": {"agree": 1, "disagree": 0}}, "HSE06 against r²SCAN": {"on_each_member's_sign": {"agree": 2, "disagree": 0}, "on_each_pair's_order": {"agree": 1, "disagree": 0}, "mean_difference": -0.04, "mean_absolute_difference_as_percent_of_the_mean_size": 7.8, "mean_absolute_difference_in_changes_between_members_as_percent_of_their_mean_size": 30.8}, "DD-PBE0 against r²SCAN": {"on_each_member's_sign": {"agree": 2, "disagree": 0}, "on_each_pair's_order": {"agree": 1, "disagree": 0}, "mean_difference": -0.015, "mean_absolute_difference_as_percent_of_the_mean_size": 2.9, "mean_absolute_difference_in_changes_between_members_as_percent_of_their_mean_size": 23.1}, "HISS against r²SCAN": {"on_each_member's_sign": {"agree": 2, "disagree": 0}, "on_each_pair's_order": {"agree": 1, "disagree": 0}, "mean_difference": 0.125, "mean_absolute_difference_as_percent_of_the_mean_size": 24.3, "mean_absolute_difference_in_changes_between_members_as_percent_of_their_mean_size": 69.2}, "HSE06, relaxed against r²SCAN": {"on_each_member's_sign": {"agree": 2, "disagree": 0}, "on_each_pair's_order": {"agree": 1, "disagree": 0}, "mean_difference": -0.05, "mean_absolute_difference_as_percent_of_the_mean_size": 9.7, "mean_absolute_difference_in_changes_between_members_as_percent_of_their_mean_size": 15.4}}}, {"quantity": "the mean over sites of the barrier of the lowest hop found at charge +1 (the proton moves to another O), in eV", "methods_and_checks": ["Plane-wave PAW DFT, in periodic amorphous cells of about 72 metal atoms that a learned potential quenched and r²SCAN relaxed. r²SCAN found the structures, and the hybrids are single points there. DD-PBE0 has 1/ε∞ of exact exchange, and HISS is a double range-separated hybrid. \"HSE06, relaxed\" is no single point, but has each structure converged again in HSE06. At each charge DFT relaxed starting structures about the site, and for a full shell that stayed there a learned potential proposed more. The lowest form at the site was taken, which needn't be the lowest in the cell. Where hops were searched, it then settled, step by step, into any lower minimum that it reaches with its electrons kept, either over less than 0.2 eV or, if that minimum is no hop away, by a way no higher than its lowest hop. Values are for the settled form unless they say otherwise. H was searched throughout one sphere, of radius 3.5 Å about an O, so its forms lie at different places. At +1 it's a hydroxyl. At −1 it was searched as H⁻ on metal, and separately as a hydroxyl beside two electrons that metals trap within 4.2 Å of the H, and a level takes the lower of those in each method unless it says otherwise. That second search mostly began by drawing two metals together as the O between them made way. It had no learned potential, hops or settling, so how fast its form arises is unknown, and charge 0 wasn't started from it. A hop moves an O or H by over 1.5 Å to another site, or changes what an H is bonded to. It keeps any trapped electrons at every minimum and saddle on its way, and in r²SCAN has a barrier back of at least 0.15 eV. Its barrier is r²SCAN's highest saddle over the start, with no zero-point energy or correction for images. Where it has several, those within 0.1 eV of that one were tested too, and some lower ones, as where its prefactor is large. Its rate adds the waiting time over any of them that lengthens the wait by a quarter or more in some method. An untested one may still be the slowest. A rate is along that one way, and counts no time in any minimum but the start. A hop's end may fall further. A single hop may be undone, so these aren't the activation energies of diffusion. A hop is a site's lowest of its sort in r²SCAN, even where the defect would sooner ionise. A site has no value where none of that sort was converged, and may have none where its search suggests a lower one, so those that have one needn't be typical. Nor has it one in a method in which the hop is shallow, with a filled level at its start or a counted saddle over the conduction edge or within 0.3 eV of it. Two sites of a cell that give the same values, as where they lead to one form, count once. The methods share their sites, so they can agree on a difference that is only the sites' scatter, and the margin is only about one standard error of a difference. Against the RPA at the same structures, 36 barriers of defects with H were on average 12% lower in r²SCAN, and 7 to 8% in HSE06 and DD-PBE0, while HISS's scattered by 12%. For 24 of bare vacancies, the root mean square difference was 5% in HSE06 and DD-PBE0, 10% in r²SCAN and 14% in HISS. Converged again in cells eight times as large, in r²SCAN at the lower cutoff, 61 barriers moved by 0.10 eV (root mean square; 12% of their mean), and most where the defect rearranges the film widely. Nine more had saddles whose filled level lay over r²SCAN's conduction edge or within 0.3 eV of it, and at least four of those ionised. Even with their electrons kept at the defect, the nine fell by 25% on average (17% in HSE06 at those structures), and two by over 75%. We found no measurement of single hops in a film, or of H⁻'s, so only H⁺'s long-range diffusion was tested. For H⁺ in crystalline In₂O₃, HSE06's diffusivity at 450 °C was 6 times the measured one, within our bar of 30 times, but its activation energy was 44% (0.21 eV) too high, which misses our bar of 25%. In amorphous InGaZnO₄, HSE06's diffusivity (a geometric mean of eight cells) was off from four measured ones by a factor of 12 (from the logarithms' root mean square), within the bar of 30, being about 12 times too low at 100 °C and 19 times too high at 400. Its activation energy was 54% (0.44 eV) over the slope through those four, which misses the bar of 25%, and the other methods' were 46 to 68% over. The search was widened after the first comparison, in which HSE06 had a factor of 14 and 61%. The four are from one study, by way of a later paper's figure, of films rich in H whose ratio we took to be 1:1:1, and don't lie on one line: deuterium's slope up to 200 °C is 0.89 eV, and H's from 300 °C is 1.29. In crystalline ZnO, where we set no bar as measured slopes disagree, HSE06's diffusivity at 300 °C was about 85 times two measured ones, which traps may lower. Models of films' anneals and transistors' drift that were built on like calculations have missed their tests against measurements."], "members": [{"member": "In:Ga:Zn = 3:1:1, cooled at 10 K/ps", "note": "Over 29 of 32 sites, with a standard error of about 0.04.", "r²SCAN": 0.61, "HSE06": 0.63, "DD-PBE0": 0.64, "HISS": 0.69, "HSE06, relaxed": 0.63}, {"member": "In:Ga:Zn = 2:2:1, cooled at 10 K/ps", "note": "Over 30 of 32 sites, with a standard error of about 0.04.", "r²SCAN": 0.66, "HSE06": 0.67, "DD-PBE0": 0.68, "HISS": 0.73, "HSE06, relaxed": 0.66}], "agreement": {"margin": 0.06, "all methods": {"on_each_member's_sign": {"agree": 2, "disagree": 0}, "on_each_pair's_order": {"agree": 0, "disagree": 0, "too_close_to_tell": 1}}, "HSE06 against r²SCAN": {"on_each_member's_sign": {"agree": 2, "disagree": 0}, "on_each_pair's_order": {"agree": 0, "disagree": 0, "too_close_to_tell": 1}, "mean_difference": 0.015, "mean_absolute_difference_as_percent_of_the_mean_size": 2.4, "mean_absolute_difference_in_changes_between_members_as_percent_of_their_mean_size": null}, "DD-PBE0 against r²SCAN": {"on_each_member's_sign": {"agree": 2, "disagree": 0}, "on_each_pair's_order": {"agree": 0, "disagree": 0, "too_close_to_tell": 1}, "mean_difference": 0.025, "mean_absolute_difference_as_percent_of_the_mean_size": 3.9, "mean_absolute_difference_in_changes_between_members_as_percent_of_their_mean_size": null}, "HISS against r²SCAN": {"on_each_member's_sign": {"agree": 2, "disagree": 0}, "on_each_pair's_order": {"agree": 0, "disagree": 0, "too_close_to_tell": 1}, "mean_difference": 0.075, "mean_absolute_difference_as_percent_of_the_mean_size": 11.8, "mean_absolute_difference_in_changes_between_members_as_percent_of_their_mean_size": null}, "HSE06, relaxed against r²SCAN": {"on_each_member's_sign": {"agree": 2, "disagree": 0}, "on_each_pair's_order": {"agree": 0, "disagree": 0, "too_close_to_tell": 1}, "mean_difference": 0.01, "mean_absolute_difference_as_percent_of_the_mean_size": 1.6, "mean_absolute_difference_in_changes_between_members_as_percent_of_their_mean_size": null}}}, {"quantity": "the mean over sites of log10 of the rate per second of the lowest hop found at charge +1 (the proton moves to another O), at 400 °C", "methods_and_checks": ["Plane-wave PAW DFT, in periodic amorphous cells of about 72 metal atoms that a learned potential quenched and r²SCAN relaxed. r²SCAN found the structures, and the hybrids are single points there. DD-PBE0 has 1/ε∞ of exact exchange, and HISS is a double range-separated hybrid. \"HSE06, relaxed\" is no single point, but has each structure converged again in HSE06. At each charge DFT relaxed starting structures about the site, and for a full shell that stayed there a learned potential proposed more. The lowest form at the site was taken, which needn't be the lowest in the cell. Where hops were searched, it then settled, step by step, into any lower minimum that it reaches with its electrons kept, either over less than 0.2 eV or, if that minimum is no hop away, by a way no higher than its lowest hop. Values are for the settled form unless they say otherwise. H was searched throughout one sphere, of radius 3.5 Å about an O, so its forms lie at different places. At +1 it's a hydroxyl. At −1 it was searched as H⁻ on metal, and separately as a hydroxyl beside two electrons that metals trap within 4.2 Å of the H, and a level takes the lower of those in each method unless it says otherwise. That second search mostly began by drawing two metals together as the O between them made way. It had no learned potential, hops or settling, so how fast its form arises is unknown, and charge 0 wasn't started from it. A hop moves an O or H by over 1.5 Å to another site, or changes what an H is bonded to. It keeps any trapped electrons at every minimum and saddle on its way, and in r²SCAN has a barrier back of at least 0.15 eV. Its barrier is r²SCAN's highest saddle over the start, with no zero-point energy or correction for images. Where it has several, those within 0.1 eV of that one were tested too, and some lower ones, as where its prefactor is large. Its rate adds the waiting time over any of them that lengthens the wait by a quarter or more in some method. An untested one may still be the slowest. A rate is along that one way, and counts no time in any minimum but the start. A hop's end may fall further. A single hop may be undone, so these aren't the activation energies of diffusion. A hop is a site's lowest of its sort in r²SCAN, even where the defect would sooner ionise. A site has no value where none of that sort was converged, and may have none where its search suggests a lower one, so those that have one needn't be typical. Nor has it one in a method in which the hop is shallow, with a filled level at its start or a counted saddle over the conduction edge or within 0.3 eV of it. Rates are from harmonic transition-state theory with quantum modes and no thermal expansion, times Skodje and Truhlar's tunnelling factor for a parabolic barrier. A prefactor is one saddle's rate divided by exp(−barrier/kT), so it includes the zero-point energy, which the barrier leaves out. Every method's rate has r²SCAN's prefactor, in which any other mode within 15 cm⁻¹ of zero counts as 15. Two sites of a cell that give the same values, as where they lead to one form, count once. The methods share their sites, so they can agree on a difference that is only the sites' scatter, and the margin is only about one standard error of a difference. Against the RPA at the same structures, 36 barriers of defects with H were on average 12% lower in r²SCAN, and 7 to 8% in HSE06 and DD-PBE0, while HISS's scattered by 12%. For 24 of bare vacancies, the root mean square difference was 5% in HSE06 and DD-PBE0, 10% in r²SCAN and 14% in HISS. Converged again in cells eight times as large, in r²SCAN at the lower cutoff, 61 barriers moved by 0.10 eV (root mean square; 12% of their mean), and most where the defect rearranges the film widely. Nine more had saddles whose filled level lay over r²SCAN's conduction edge or within 0.3 eV of it, and at least four of those ionised. Even with their electrons kept at the defect, the nine fell by 25% on average (17% in HSE06 at those structures), and two by over 75%. We found no measurement of single hops in a film, or of H⁻'s, so only H⁺'s long-range diffusion was tested. For H⁺ in crystalline In₂O₃, HSE06's diffusivity at 450 °C was 6 times the measured one, within our bar of 30 times, but its activation energy was 44% (0.21 eV) too high, which misses our bar of 25%. In amorphous InGaZnO₄, HSE06's diffusivity (a geometric mean of eight cells) was off from four measured ones by a factor of 12 (from the logarithms' root mean square), within the bar of 30, being about 12 times too low at 100 °C and 19 times too high at 400. Its activation energy was 54% (0.44 eV) over the slope through those four, which misses the bar of 25%, and the other methods' were 46 to 68% over. The search was widened after the first comparison, in which HSE06 had a factor of 14 and 61%. The four are from one study, by way of a later paper's figure, of films rich in H whose ratio we took to be 1:1:1, and don't lie on one line: deuterium's slope up to 200 °C is 0.89 eV, and H's from 300 °C is 1.29. In crystalline ZnO, where we set no bar as measured slopes disagree, HSE06's diffusivity at 300 °C was about 85 times two measured ones, which traps may lower. Models of films' anneals and transistors' drift that were built on like calculations have missed their tests against measurements."], "members": [{"member": "In:Ga:Zn = 3:1:1, cooled at 10 K/ps", "note": "Over 29 of 32 sites, with a standard error of about 0.36.", "r²SCAN": 9.0, "HSE06": 8.8, "DD-PBE0": 8.8, "HISS": 8.3, "HSE06, relaxed": 8.8}, {"member": "In:Ga:Zn = 2:2:1, cooled at 10 K/ps", "note": "Over 30 of 32 sites, with a standard error of about 0.32. At 1 of the 32 sites the hop is too fast for the theory in some method, and the mean takes its formula's rate all the same, up to kT/h.", "r²SCAN": 8.7, "HSE06": 8.6, "DD-PBE0": 8.5, "HISS": 8.2, "HSE06, relaxed": 8.6}], "agreement": {"margin": 0.5, "all methods": {"on_each_member's_sign": {"agree": 2, "disagree": 0}, "on_each_pair's_order": {"agree": 0, "disagree": 0, "too_close_to_tell": 1}}, "HSE06 against r²SCAN": {"on_each_member's_sign": {"agree": 2, "disagree": 0}, "on_each_pair's_order": {"agree": 0, "disagree": 0, "too_close_to_tell": 1}, "mean_difference": -0.15, "mean_absolute_difference_as_percent_of_the_mean_size": 1.7, "mean_absolute_difference_in_changes_between_members_as_percent_of_their_mean_size": null}, "DD-PBE0 against r²SCAN": {"on_each_member's_sign": {"agree": 2, "disagree": 0}, "on_each_pair's_order": {"agree": 0, "disagree": 0, "too_close_to_tell": 1}, "mean_difference": -0.2, "mean_absolute_difference_as_percent_of_the_mean_size": 2.3, "mean_absolute_difference_in_changes_between_members_as_percent_of_their_mean_size": null}, "HISS against r²SCAN": {"on_each_member's_sign": {"agree": 2, "disagree": 0}, "on_each_pair's_order": {"agree": 0, "disagree": 0, "too_close_to_tell": 1}, "mean_difference": -0.6, "mean_absolute_difference_as_percent_of_the_mean_size": 6.8, "mean_absolute_difference_in_changes_between_members_as_percent_of_their_mean_size": null}, "HSE06, relaxed against r²SCAN": {"on_each_member's_sign": {"agree": 2, "disagree": 0}, "on_each_pair's_order": {"agree": 0, "disagree": 0, "too_close_to_tell": 1}, "mean_difference": -0.15, "mean_absolute_difference_as_percent_of_the_mean_size": 1.7, "mean_absolute_difference_in_changes_between_members_as_percent_of_their_mean_size": null}}}, {"quantity": "the mean over sites of the barrier of the lowest hop found at charge −1 (H moves among the metals), in eV", "methods_and_checks": ["Plane-wave PAW DFT, in periodic amorphous cells of about 72 metal atoms that a learned potential quenched and r²SCAN relaxed. r²SCAN found the structures, and the hybrids are single points there. DD-PBE0 has 1/ε∞ of exact exchange, and HISS is a double range-separated hybrid. \"HSE06, relaxed\" is no single point, but has each structure converged again in HSE06. At each charge DFT relaxed starting structures about the site, and for a full shell that stayed there a learned potential proposed more. The lowest form at the site was taken, which needn't be the lowest in the cell. Where hops were searched, it then settled, step by step, into any lower minimum that it reaches with its electrons kept, either over less than 0.2 eV or, if that minimum is no hop away, by a way no higher than its lowest hop. Values are for the settled form unless they say otherwise. H was searched throughout one sphere, of radius 3.5 Å about an O, so its forms lie at different places. At +1 it's a hydroxyl. At −1 it was searched as H⁻ on metal, and separately as a hydroxyl beside two electrons that metals trap within 4.2 Å of the H, and a level takes the lower of those in each method unless it says otherwise. That second search mostly began by drawing two metals together as the O between them made way. It had no learned potential, hops or settling, so how fast its form arises is unknown, and charge 0 wasn't started from it. A hop moves an O or H by over 1.5 Å to another site, or changes what an H is bonded to. It keeps any trapped electrons at every minimum and saddle on its way, and in r²SCAN has a barrier back of at least 0.15 eV. Its barrier is r²SCAN's highest saddle over the start, with no zero-point energy or correction for images. Where it has several, those within 0.1 eV of that one were tested too, and some lower ones, as where its prefactor is large. Its rate adds the waiting time over any of them that lengthens the wait by a quarter or more in some method. An untested one may still be the slowest. A rate is along that one way, and counts no time in any minimum but the start. A hop's end may fall further. A single hop may be undone, so these aren't the activation energies of diffusion. A hop is a site's lowest of its sort in r²SCAN, even where the defect would sooner ionise. A site has no value where none of that sort was converged, and may have none where its search suggests a lower one, so those that have one needn't be typical. Nor has it one in a method in which the hop is shallow, with a filled level at its start or a counted saddle over the conduction edge or within 0.3 eV of it. Two sites of a cell that give the same values, as where they lead to one form, count once. The methods share their sites, so they can agree on a difference that is only the sites' scatter, and the margin is only about one standard error of a difference. Against the RPA at the same structures, 36 barriers of defects with H were on average 12% lower in r²SCAN, and 7 to 8% in HSE06 and DD-PBE0, while HISS's scattered by 12%. For 24 of bare vacancies, the root mean square difference was 5% in HSE06 and DD-PBE0, 10% in r²SCAN and 14% in HISS. Converged again in cells eight times as large, in r²SCAN at the lower cutoff, 61 barriers moved by 0.10 eV (root mean square; 12% of their mean), and most where the defect rearranges the film widely. Nine more had saddles whose filled level lay over r²SCAN's conduction edge or within 0.3 eV of it, and at least four of those ionised. Even with their electrons kept at the defect, the nine fell by 25% on average (17% in HSE06 at those structures), and two by over 75%. We found no measurement of single hops in a film, or of H⁻'s, so only H⁺'s long-range diffusion was tested. For H⁺ in crystalline In₂O₃, HSE06's diffusivity at 450 °C was 6 times the measured one, within our bar of 30 times, but its activation energy was 44% (0.21 eV) too high, which misses our bar of 25%. In amorphous InGaZnO₄, HSE06's diffusivity (a geometric mean of eight cells) was off from four measured ones by a factor of 12 (from the logarithms' root mean square), within the bar of 30, being about 12 times too low at 100 °C and 19 times too high at 400. Its activation energy was 54% (0.44 eV) over the slope through those four, which misses the bar of 25%, and the other methods' were 46 to 68% over. The search was widened after the first comparison, in which HSE06 had a factor of 14 and 61%. The four are from one study, by way of a later paper's figure, of films rich in H whose ratio we took to be 1:1:1, and don't lie on one line: deuterium's slope up to 200 °C is 0.89 eV, and H's from 300 °C is 1.29. In crystalline ZnO, where we set no bar as measured slopes disagree, HSE06's diffusivity at 300 °C was about 85 times two measured ones, which traps may lower. Models of films' anneals and transistors' drift that were built on like calculations have missed their tests against measurements."], "members": [{"member": "In:Ga:Zn = 3:1:1, cooled at 10 K/ps", "note": "Over 26 of 32 sites, with a standard error of about 0.06. In r²SCAN the defect would probably ionise first at 8 of them.", "r²SCAN": 0.73, "HSE06": 0.76, "DD-PBE0": 0.76, "HISS": 0.84, "HSE06, relaxed": 0.76}, {"member": "In:Ga:Zn = 2:2:1, cooled at 10 K/ps", "note": "Over 27 of 32 sites, with a standard error of about 0.05. In r²SCAN the defect would probably ionise first at 2 of them.", "r²SCAN": 0.62, "HSE06": 0.62, "DD-PBE0": 0.63, "HISS": 0.68, "HSE06, relaxed": 0.62}], "agreement": {"margin": 0.08, "all methods": {"on_each_member's_sign": {"agree": 2, "disagree": 0}, "on_each_pair's_order": {"agree": 1, "disagree": 0}}, "HSE06 against r²SCAN": {"on_each_member's_sign": {"agree": 2, "disagree": 0}, "on_each_pair's_order": {"agree": 1, "disagree": 0}, "mean_difference": 0.015, "mean_absolute_difference_as_percent_of_the_mean_size": 2.2, "mean_absolute_difference_in_changes_between_members_as_percent_of_their_mean_size": 27.3}, "DD-PBE0 against r²SCAN": {"on_each_member's_sign": {"agree": 2, "disagree": 0}, "on_each_pair's_order": {"agree": 1, "disagree": 0}, "mean_difference": 0.02, "mean_absolute_difference_as_percent_of_the_mean_size": 3.0, "mean_absolute_difference_in_changes_between_members_as_percent_of_their_mean_size": 18.2}, "HISS against r²SCAN": {"on_each_member's_sign": {"agree": 2, "disagree": 0}, "on_each_pair's_order": {"agree": 1, "disagree": 0}, "mean_difference": 0.085, "mean_absolute_difference_as_percent_of_the_mean_size": 12.6, "mean_absolute_difference_in_changes_between_members_as_percent_of_their_mean_size": 45.5}, "HSE06, relaxed against r²SCAN": {"on_each_member's_sign": {"agree": 2, "disagree": 0}, "on_each_pair's_order": {"agree": 1, "disagree": 0}, "mean_difference": 0.015, "mean_absolute_difference_as_percent_of_the_mean_size": 2.2, "mean_absolute_difference_in_changes_between_members_as_percent_of_their_mean_size": 27.3}}}, {"quantity": "the mean over sites of log10 of the rate per second of the lowest hop found at charge −1 (H moves among the metals), at 400 °C", "methods_and_checks": ["Plane-wave PAW DFT, in periodic amorphous cells of about 72 metal atoms that a learned potential quenched and r²SCAN relaxed. r²SCAN found the structures, and the hybrids are single points there. DD-PBE0 has 1/ε∞ of exact exchange, and HISS is a double range-separated hybrid. \"HSE06, relaxed\" is no single point, but has each structure converged again in HSE06. At each charge DFT relaxed starting structures about the site, and for a full shell that stayed there a learned potential proposed more. The lowest form at the site was taken, which needn't be the lowest in the cell. Where hops were searched, it then settled, step by step, into any lower minimum that it reaches with its electrons kept, either over less than 0.2 eV or, if that minimum is no hop away, by a way no higher than its lowest hop. Values are for the settled form unless they say otherwise. H was searched throughout one sphere, of radius 3.5 Å about an O, so its forms lie at different places. At +1 it's a hydroxyl. At −1 it was searched as H⁻ on metal, and separately as a hydroxyl beside two electrons that metals trap within 4.2 Å of the H, and a level takes the lower of those in each method unless it says otherwise. That second search mostly began by drawing two metals together as the O between them made way. It had no learned potential, hops or settling, so how fast its form arises is unknown, and charge 0 wasn't started from it. A hop moves an O or H by over 1.5 Å to another site, or changes what an H is bonded to. It keeps any trapped electrons at every minimum and saddle on its way, and in r²SCAN has a barrier back of at least 0.15 eV. Its barrier is r²SCAN's highest saddle over the start, with no zero-point energy or correction for images. Where it has several, those within 0.1 eV of that one were tested too, and some lower ones, as where its prefactor is large. Its rate adds the waiting time over any of them that lengthens the wait by a quarter or more in some method. An untested one may still be the slowest. A rate is along that one way, and counts no time in any minimum but the start. A hop's end may fall further. A single hop may be undone, so these aren't the activation energies of diffusion. A hop is a site's lowest of its sort in r²SCAN, even where the defect would sooner ionise. A site has no value where none of that sort was converged, and may have none where its search suggests a lower one, so those that have one needn't be typical. Nor has it one in a method in which the hop is shallow, with a filled level at its start or a counted saddle over the conduction edge or within 0.3 eV of it. Rates are from harmonic transition-state theory with quantum modes and no thermal expansion, times Skodje and Truhlar's tunnelling factor for a parabolic barrier. A prefactor is one saddle's rate divided by exp(−barrier/kT), so it includes the zero-point energy, which the barrier leaves out. Every method's rate has r²SCAN's prefactor, in which any other mode within 15 cm⁻¹ of zero counts as 15. Two sites of a cell that give the same values, as where they lead to one form, count once. The methods share their sites, so they can agree on a difference that is only the sites' scatter, and the margin is only about one standard error of a difference. Against the RPA at the same structures, 36 barriers of defects with H were on average 12% lower in r²SCAN, and 7 to 8% in HSE06 and DD-PBE0, while HISS's scattered by 12%. For 24 of bare vacancies, the root mean square difference was 5% in HSE06 and DD-PBE0, 10% in r²SCAN and 14% in HISS. Converged again in cells eight times as large, in r²SCAN at the lower cutoff, 61 barriers moved by 0.10 eV (root mean square; 12% of their mean), and most where the defect rearranges the film widely. Nine more had saddles whose filled level lay over r²SCAN's conduction edge or within 0.3 eV of it, and at least four of those ionised. Even with their electrons kept at the defect, the nine fell by 25% on average (17% in HSE06 at those structures), and two by over 75%. We found no measurement of single hops in a film, or of H⁻'s, so only H⁺'s long-range diffusion was tested. For H⁺ in crystalline In₂O₃, HSE06's diffusivity at 450 °C was 6 times the measured one, within our bar of 30 times, but its activation energy was 44% (0.21 eV) too high, which misses our bar of 25%. In amorphous InGaZnO₄, HSE06's diffusivity (a geometric mean of eight cells) was off from four measured ones by a factor of 12 (from the logarithms' root mean square), within the bar of 30, being about 12 times too low at 100 °C and 19 times too high at 400. Its activation energy was 54% (0.44 eV) over the slope through those four, which misses the bar of 25%, and the other methods' were 46 to 68% over. The search was widened after the first comparison, in which HSE06 had a factor of 14 and 61%. The four are from one study, by way of a later paper's figure, of films rich in H whose ratio we took to be 1:1:1, and don't lie on one line: deuterium's slope up to 200 °C is 0.89 eV, and H's from 300 °C is 1.29. In crystalline ZnO, where we set no bar as measured slopes disagree, HSE06's diffusivity at 300 °C was about 85 times two measured ones, which traps may lower. Models of films' anneals and transistors' drift that were built on like calculations have missed their tests against measurements."], "members": [{"member": "In:Ga:Zn = 3:1:1, cooled at 10 K/ps", "note": "Over 25 of 32 sites, with a standard error of about 0.45. In r²SCAN the defect would probably ionise first at 8 of them. At 1 of the 32 sites the hop is too fast for the theory in some method, and the mean takes its formula's rate all the same, up to kT/h.", "r²SCAN": 7.7, "HSE06": 7.5, "DD-PBE0": 7.4, "HISS": 6.8, "HSE06, relaxed": 7.4}, {"member": "In:Ga:Zn = 2:2:1, cooled at 10 K/ps", "note": "Over 26 of 32 sites, with a standard error of about 0.35. In r²SCAN the defect would probably ionise first at 1 of them.", "r²SCAN": 8.5, "HSE06": 8.4, "DD-PBE0": 8.3, "HISS": 8.0, "HSE06, relaxed": 8.4}], "agreement": {"margin": 0.63, "all methods": {"on_each_member's_sign": {"agree": 2, "disagree": 0}, "on_each_pair's_order": {"agree": 1, "disagree": 0}}, "HSE06 against r²SCAN": {"on_each_member's_sign": {"agree": 2, "disagree": 0}, "on_each_pair's_order": {"agree": 1, "disagree": 0}, "mean_difference": -0.15, "mean_absolute_difference_as_percent_of_the_mean_size": 1.9, "mean_absolute_difference_in_changes_between_members_as_percent_of_their_mean_size": 12.5}, "DD-PBE0 against r²SCAN": {"on_each_member's_sign": {"agree": 2, "disagree": 0}, "on_each_pair's_order": {"agree": 1, "disagree": 0}, "mean_difference": -0.25, "mean_absolute_difference_as_percent_of_the_mean_size": 3.1, "mean_absolute_difference_in_changes_between_members_as_percent_of_their_mean_size": 12.5}, "HISS against r²SCAN": {"on_each_member's_sign": {"agree": 2, "disagree": 0}, "on_each_pair's_order": {"agree": 1, "disagree": 0}, "mean_difference": -0.7, "mean_absolute_difference_as_percent_of_the_mean_size": 8.6, "mean_absolute_difference_in_changes_between_members_as_percent_of_their_mean_size": 50.0}, "HSE06, relaxed against r²SCAN": {"on_each_member's_sign": {"agree": 2, "disagree": 0}, "on_each_pair's_order": {"agree": 1, "disagree": 0}, "mean_difference": -0.2, "mean_absolute_difference_as_percent_of_the_mean_size": 2.5, "mean_absolute_difference_in_changes_between_members_as_percent_of_their_mean_size": 25.0}}}, {"quantity": "the mean over sites of the barrier of the lowest hop found at charge −1 (from H on metal to a hydroxyl), in eV", "methods_and_checks": ["Plane-wave PAW DFT, in periodic amorphous cells of about 72 metal atoms that a learned potential quenched and r²SCAN relaxed. r²SCAN found the structures, and the hybrids are single points there. DD-PBE0 has 1/ε∞ of exact exchange, and HISS is a double range-separated hybrid. \"HSE06, relaxed\" is no single point, but has each structure converged again in HSE06. At each charge DFT relaxed starting structures about the site, and for a full shell that stayed there a learned potential proposed more. The lowest form at the site was taken, which needn't be the lowest in the cell. Where hops were searched, it then settled, step by step, into any lower minimum that it reaches with its electrons kept, either over less than 0.2 eV or, if that minimum is no hop away, by a way no higher than its lowest hop. Values are for the settled form unless they say otherwise. H was searched throughout one sphere, of radius 3.5 Å about an O, so its forms lie at different places. At +1 it's a hydroxyl. At −1 it was searched as H⁻ on metal, and separately as a hydroxyl beside two electrons that metals trap within 4.2 Å of the H, and a level takes the lower of those in each method unless it says otherwise. That second search mostly began by drawing two metals together as the O between them made way. It had no learned potential, hops or settling, so how fast its form arises is unknown, and charge 0 wasn't started from it. A hop moves an O or H by over 1.5 Å to another site, or changes what an H is bonded to. It keeps any trapped electrons at every minimum and saddle on its way, and in r²SCAN has a barrier back of at least 0.15 eV. Its barrier is r²SCAN's highest saddle over the start, with no zero-point energy or correction for images. Where it has several, those within 0.1 eV of that one were tested too, and some lower ones, as where its prefactor is large. Its rate adds the waiting time over any of them that lengthens the wait by a quarter or more in some method. An untested one may still be the slowest. A rate is along that one way, and counts no time in any minimum but the start. A hop's end may fall further. A single hop may be undone, so these aren't the activation energies of diffusion. A hop is a site's lowest of its sort in r²SCAN, even where the defect would sooner ionise. A site has no value where none of that sort was converged, and may have none where its search suggests a lower one, so those that have one needn't be typical. Nor has it one in a method in which the hop is shallow, with a filled level at its start or a counted saddle over the conduction edge or within 0.3 eV of it. Two sites of a cell that give the same values, as where they lead to one form, count once. The methods share their sites, so they can agree on a difference that is only the sites' scatter, and the margin is only about one standard error of a difference. Against the RPA at the same structures, 36 barriers of defects with H were on average 12% lower in r²SCAN, and 7 to 8% in HSE06 and DD-PBE0, while HISS's scattered by 12%. For 24 of bare vacancies, the root mean square difference was 5% in HSE06 and DD-PBE0, 10% in r²SCAN and 14% in HISS. Converged again in cells eight times as large, in r²SCAN at the lower cutoff, 61 barriers moved by 0.10 eV (root mean square; 12% of their mean), and most where the defect rearranges the film widely. Nine more had saddles whose filled level lay over r²SCAN's conduction edge or within 0.3 eV of it, and at least four of those ionised. Even with their electrons kept at the defect, the nine fell by 25% on average (17% in HSE06 at those structures), and two by over 75%. We found no measurement of single hops in a film, or of H⁻'s, so only H⁺'s long-range diffusion was tested. For H⁺ in crystalline In₂O₃, HSE06's diffusivity at 450 °C was 6 times the measured one, within our bar of 30 times, but its activation energy was 44% (0.21 eV) too high, which misses our bar of 25%. In amorphous InGaZnO₄, HSE06's diffusivity (a geometric mean of eight cells) was off from four measured ones by a factor of 12 (from the logarithms' root mean square), within the bar of 30, being about 12 times too low at 100 °C and 19 times too high at 400. Its activation energy was 54% (0.44 eV) over the slope through those four, which misses the bar of 25%, and the other methods' were 46 to 68% over. The search was widened after the first comparison, in which HSE06 had a factor of 14 and 61%. The four are from one study, by way of a later paper's figure, of films rich in H whose ratio we took to be 1:1:1, and don't lie on one line: deuterium's slope up to 200 °C is 0.89 eV, and H's from 300 °C is 1.29. In crystalline ZnO, where we set no bar as measured slopes disagree, HSE06's diffusivity at 300 °C was about 85 times two measured ones, which traps may lower. Models of films' anneals and transistors' drift that were built on like calculations have missed their tests against measurements."], "members": [{"member": "In:Ga:Zn = 3:1:1, cooled at 10 K/ps", "note": "Over 6 of 32 sites, with a standard error of about 0.12. In r²SCAN the hop is shallow at 4 of them, where a larger cell would probably lower its barrier.", "HSE06": 0.77, "DD-PBE0": 0.79, "HISS": 0.92, "HSE06, relaxed": 0.77}, {"member": "In:Ga:Zn = 2:2:1, cooled at 10 K/ps", "note": "Over 11 of 32 sites, with a standard error of about 0.07. In r²SCAN the defect would probably ionise first at 1 of them, and the hop is shallow at 7 of them, where a larger cell would probably lower its barrier.", "HSE06": 1.21, "DD-PBE0": 1.26, "HISS": 1.44, "HSE06, relaxed": 1.21}], "agreement": {"margin": 0.17, "all methods": {"on_each_member's_sign": {"agree": 2, "disagree": 0}, "on_each_pair's_order": {"agree": 1, "disagree": 0}}, "DD-PBE0 against HSE06": {"on_each_member's_sign": {"agree": 2, "disagree": 0}, "on_each_pair's_order": {"agree": 1, "disagree": 0}, "mean_difference": 0.035, "mean_absolute_difference_as_percent_of_the_mean_size": 3.5, "mean_absolute_difference_in_changes_between_members_as_percent_of_their_mean_size": 6.8}, "HISS against HSE06": {"on_each_member's_sign": {"agree": 2, "disagree": 0}, "on_each_pair's_order": {"agree": 1, "disagree": 0}, "mean_difference": 0.19, "mean_absolute_difference_as_percent_of_the_mean_size": 19.2, "mean_absolute_difference_in_changes_between_members_as_percent_of_their_mean_size": 18.2}, "HSE06, relaxed against HSE06": {"on_each_member's_sign": {"agree": 2, "disagree": 0}, "on_each_pair's_order": {"agree": 1, "disagree": 0}, "mean_difference": 0.0, "mean_absolute_difference_as_percent_of_the_mean_size": 0.0, "mean_absolute_difference_in_changes_between_members_as_percent_of_their_mean_size": 0.0}}}, {"quantity": "the mean over sites of log10 of the rate per second of the lowest hop found at charge −1 (from H on metal to a hydroxyl), at 400 °C", "methods_and_checks": ["Plane-wave PAW DFT, in periodic amorphous cells of about 72 metal atoms that a learned potential quenched and r²SCAN relaxed. r²SCAN found the structures, and the hybrids are single points there. DD-PBE0 has 1/ε∞ of exact exchange, and HISS is a double range-separated hybrid. \"HSE06, relaxed\" is no single point, but has each structure converged again in HSE06. At each charge DFT relaxed starting structures about the site, and for a full shell that stayed there a learned potential proposed more. The lowest form at the site was taken, which needn't be the lowest in the cell. Where hops were searched, it then settled, step by step, into any lower minimum that it reaches with its electrons kept, either over less than 0.2 eV or, if that minimum is no hop away, by a way no higher than its lowest hop. Values are for the settled form unless they say otherwise. H was searched throughout one sphere, of radius 3.5 Å about an O, so its forms lie at different places. At +1 it's a hydroxyl. At −1 it was searched as H⁻ on metal, and separately as a hydroxyl beside two electrons that metals trap within 4.2 Å of the H, and a level takes the lower of those in each method unless it says otherwise. That second search mostly began by drawing two metals together as the O between them made way. It had no learned potential, hops or settling, so how fast its form arises is unknown, and charge 0 wasn't started from it. A hop moves an O or H by over 1.5 Å to another site, or changes what an H is bonded to. It keeps any trapped electrons at every minimum and saddle on its way, and in r²SCAN has a barrier back of at least 0.15 eV. Its barrier is r²SCAN's highest saddle over the start, with no zero-point energy or correction for images. Where it has several, those within 0.1 eV of that one were tested too, and some lower ones, as where its prefactor is large. Its rate adds the waiting time over any of them that lengthens the wait by a quarter or more in some method. An untested one may still be the slowest. A rate is along that one way, and counts no time in any minimum but the start. A hop's end may fall further. A single hop may be undone, so these aren't the activation energies of diffusion. A hop is a site's lowest of its sort in r²SCAN, even where the defect would sooner ionise. A site has no value where none of that sort was converged, and may have none where its search suggests a lower one, so those that have one needn't be typical. Nor has it one in a method in which the hop is shallow, with a filled level at its start or a counted saddle over the conduction edge or within 0.3 eV of it. Rates are from harmonic transition-state theory with quantum modes and no thermal expansion, times Skodje and Truhlar's tunnelling factor for a parabolic barrier. A prefactor is one saddle's rate divided by exp(−barrier/kT), so it includes the zero-point energy, which the barrier leaves out. Every method's rate has r²SCAN's prefactor, in which any other mode within 15 cm⁻¹ of zero counts as 15. Two sites of a cell that give the same values, as where they lead to one form, count once. The methods share their sites, so they can agree on a difference that is only the sites' scatter, and the margin is only about one standard error of a difference. Against the RPA at the same structures, 36 barriers of defects with H were on average 12% lower in r²SCAN, and 7 to 8% in HSE06 and DD-PBE0, while HISS's scattered by 12%. For 24 of bare vacancies, the root mean square difference was 5% in HSE06 and DD-PBE0, 10% in r²SCAN and 14% in HISS. Converged again in cells eight times as large, in r²SCAN at the lower cutoff, 61 barriers moved by 0.10 eV (root mean square; 12% of their mean), and most where the defect rearranges the film widely. Nine more had saddles whose filled level lay over r²SCAN's conduction edge or within 0.3 eV of it, and at least four of those ionised. Even with their electrons kept at the defect, the nine fell by 25% on average (17% in HSE06 at those structures), and two by over 75%. We found no measurement of single hops in a film, or of H⁻'s, so only H⁺'s long-range diffusion was tested. For H⁺ in crystalline In₂O₃, HSE06's diffusivity at 450 °C was 6 times the measured one, within our bar of 30 times, but its activation energy was 44% (0.21 eV) too high, which misses our bar of 25%. In amorphous InGaZnO₄, HSE06's diffusivity (a geometric mean of eight cells) was off from four measured ones by a factor of 12 (from the logarithms' root mean square), within the bar of 30, being about 12 times too low at 100 °C and 19 times too high at 400. Its activation energy was 54% (0.44 eV) over the slope through those four, which misses the bar of 25%, and the other methods' were 46 to 68% over. The search was widened after the first comparison, in which HSE06 had a factor of 14 and 61%. The four are from one study, by way of a later paper's figure, of films rich in H whose ratio we took to be 1:1:1, and don't lie on one line: deuterium's slope up to 200 °C is 0.89 eV, and H's from 300 °C is 1.29. In crystalline ZnO, where we set no bar as measured slopes disagree, HSE06's diffusivity at 300 °C was about 85 times two measured ones, which traps may lower. Models of films' anneals and transistors' drift that were built on like calculations have missed their tests against measurements."], "members": [{"member": "In:Ga:Zn = 3:1:1, cooled at 10 K/ps", "note": "Over 6 of 32 sites, with a standard error of about 0.93. In r²SCAN the hop is shallow at 4 of them, where a larger cell would probably lower its barrier.", "HSE06": 8.1, "DD-PBE0": 8.0, "HISS": 7.0, "HSE06, relaxed": 8.1}, {"member": "In:Ga:Zn = 2:2:1, cooled at 10 K/ps", "note": "Over 11 of 32 sites, with a standard error of about 0.54. In r²SCAN the defect would probably ionise first at 1 of them, and the hop is shallow at 7 of them, where a larger cell would probably lower its barrier.", "HSE06": 5.0, "DD-PBE0": 4.7, "HISS": 3.3, "HSE06, relaxed": 5.0}], "agreement": {"margin": 1.31, "all methods": {"on_each_member's_sign": {"agree": 2, "disagree": 0}, "on_each_pair's_order": {"agree": 1, "disagree": 0}}, "DD-PBE0 against HSE06": {"on_each_member's_sign": {"agree": 2, "disagree": 0}, "on_each_pair's_order": {"agree": 1, "disagree": 0}, "mean_difference": -0.2, "mean_absolute_difference_as_percent_of_the_mean_size": 3.1, "mean_absolute_difference_in_changes_between_members_as_percent_of_their_mean_size": 6.5}, "HISS against HSE06": {"on_each_member's_sign": {"agree": 2, "disagree": 0}, "on_each_pair's_order": {"agree": 1, "disagree": 0}, "mean_difference": -1.4, "mean_absolute_difference_as_percent_of_the_mean_size": 21.4, "mean_absolute_difference_in_changes_between_members_as_percent_of_their_mean_size": 19.4}, "HSE06, relaxed against HSE06": {"on_each_member's_sign": {"agree": 2, "disagree": 0}, "on_each_pair's_order": {"agree": 1, "disagree": 0}, "mean_difference": 0.0, "mean_absolute_difference_as_percent_of_the_mean_size": 0.0, "mean_absolute_difference_in_changes_between_members_as_percent_of_their_mean_size": 0.0}}}]}